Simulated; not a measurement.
{"material": "Ge in W at 400 K", "family": "solutes at the grain boundaries of liners, plugs and other chip metals", "design": {"metal": "W", "solute": "Ge", "kelvin": 400}, "subject": "A solute's segregation to high-angle grain boundaries of a metal", "method": "The DFT code: r²SCAN with PAW at 420 eV and Gaussian smearing of 0.2 eV, extrapolated to none, with spin where the host is Co, and a starting spin on solutes that may keep one. One solute lies in a crystal of 96 to 128 atoms, or at one of three high-angle boundaries in a periodic bicrystal of 80 to 112. The learned potential PET-OMat (or PET-MAD, for Ti, and for O and F in Co, Mo and W) picks up to four sites at each, and DFT relaxes them. The boundaries' widths, the harmonic vibrations and the thermal expansion come from such a potential. White and Coghlan's isotherm combines the sites. Each energy is corrected, from DFT's stress, for the strain that the cell would release if the grain could swell or the boundary widen. The boundary's stiffness is the potential's.", "check_against_measurements": {"summary": "No usable free energy of one solute was found measured in any of these metals, so the checks are on others. On fourteen pairs in Cu, Ni, Al, Pt and Nb, the change between two solutes was 0.28 eV off, against 0.46 for predicting no change, and on ten in Fe it was 0.55 against 0.35, mostly since P and S were 1.1 and 0.7 eV too strong, with nearly every large change in the right direction. The measured values were about 0.6 of ours, so the error grows with the strength. Four pairs in hcp metals were checked, which is too few for a verdict. Ca and Y in Mg (−0.37 and −0.25 eV) were near the −0.32 and −0.27 that we derived from single boundaries' profiles (Mouhib 2024, whose own value from the peak is about −0.16, and Robson 2016). Co and Cr in Zr were too strong by 1.2 and 0.5 eV, against tracer diffusion's −0.07 and 0 (Corvalán Moya 2007), and the cause is unchecked. In an as-grown Ru film, which needn't be at equilibrium, one impurity that segregates in our calculation wasn't enriched at the boundaries (Wang and co-workers). Nothing checks the deepest site or the added volume, and the clean boundaries' energies, which the reports print, failed a check against hot metals, by threefold in W and Mo.", "properties": {"free energy of segregation to the boundaries": {"bar": "unchecked", "least_change_taken_as_resolved": "0.7 eV"}}, "failed": {"a clean boundary's energy": "an error in a change of 0.60 in the logarithm, against a bar of 0.30 and 0.50 for predicting no change"}}, "limits": "Three ordered boundaries stand for a polycrystal's. The sites fill independently, so solutes neither attract nor repel one another, beyond their own images 5 to 10 Å away. Whether the solute would dissolve or precipitate isn't tested. A site is set aside if the boundary rebuilds around it and stays so without the solute. In the small cell one grain can slide about 1 Å towards a solute. Such sites are kept, and their number is rough. A solute with no preference comes out near −0.05 eV, since the sites that are counted can make several monolayers. The boundaries in Ti, hcp Co and Au include twins or other boundaries of low energy, since some that are more general rebuild in the potential. r²SCAN in the DFT code gives hcp Co a fault of −75 mJ/m², against a measured 27 (Korner 1983), and magnetises Pd, which is held nonmagnetic here. The causes are unchecked. A solute with spin starts from one state in each cell, and no lower one is sought. In test cells of non-magnetic metals, of which only Cu's had a grain boundary, other starts lowered none by more than 0.13 eV, except Co in Au (0.7 eV). At the twist boundaries of Ti and hcp Co, the k-mesh lacks some of the cell's symmetry along its long axis, which the DFT code may warn of. The effect wasn't measured.", "values": [{"property": "volume that one dissolved atom adds", "value": -1.419, "unit": "Å³"}, {"property": "free energy of segregation to the boundaries", "value": -1.483, "unit": "eV"}, {"property": "segregation energy at the deepest site that was calculated", "value": -1.839, "unit": "eV"}], "free_energy_of_segregation_eV_by_kelvin": {"400": -1.483, "500": -1.456, "600": -1.432, "700": -1.411, "800": -1.392, "900": -1.375}, "report": "W is bcc here, with a = 3.169 Å and a bulk modulus of 320 GPa.\nIn the grain, Ge (in place of one W, 14 neighbours at 2.77–3.15 Å and the next at 4.48) changes the volume by -1.42 Å³, or -9% of one W atom's. The learned potential PET-OMat relaxed that cell, and r²SCAN relaxed it further.\nThe energy to move one Ge from the grain to each site, without vibrations, so that a negative one attracts it. The learned potential PET-OMat picked and first relaxed these sites, and r²SCAN in the DFT code relaxed them further wherever its forces asked for that. A site's number names a place in that clean boundary, and is the same for every solute in this metal. Its count can take in other sites that are nearly alike.\n  Σ3(111) tilt, clean 2.58 J/m² at 0 K:\n    -1.29 eV, counted as 5.7 sites/nm² (interstitial, 11 neighbours at 2.34–2.88 Å and the next at 3.97)\n    -1.27 eV, counted as 11.5 sites/nm² (in place of one W, 0.1 Å from site 1, with like sites only 2.49 Å apart, 11 neighbours at 2.46–2.98 Å and the next at 4.21)\n  Σ5(310) tilt, clean 2.38 J/m² at 0 K:\n    -1.13 eV, counted as 12.6 sites/nm² (in place of one W, 0.2 Å from site 1, with like sites only 2.57 Å apart, 10 neighbours at 2.55–3.04 Å and the next at 3.34)\n    -0.70 eV, counted as 6.3 sites/nm² (in place of one W, 0.2 Å from site 2, 14 neighbours at 2.62–3.47 Å and the next at 4.09)\n    -0.62 eV, counted as 6.3 sites/nm² (interstitial, 8 neighbours at 2.42–2.57 Å and the next at 3.20)\n  Σ5(210) tilt, clean 2.93 J/m² at 0 K:\n    -1.84 eV, counted as 4.5 sites/nm² (interstitial, 10 neighbours at 2.48–3.10 Å and the next at 3.98)\n    -1.68 eV, counted as 4.5 sites/nm² (in place of one W, 0.1 Å from site 1, 12 neighbours at 2.60–3.47 Å and the next at 3.98)\n    -1.59 eV, counted as 4.5 sites/nm² (in place of one W, 0.0 Å from site 4, 12 neighbours at 2.56–3.30 Å and the next at 4.00)\n    -1.54 eV, counted as 4.5 sites/nm² (in place of one W, 0.2 Å from site 2, 12 neighbours at 2.55–3.25 Å and the next at 4.22)\n    Sites set aside, since the metal stayed rebuilt in the potential once the solute was gone: 3.\nTo the three boundaries together, at 400 K and a quarter of a monolayer, the free energy of segregation is -1.48 eV. It would be -1.57 without the vibrations and thermal expansion, which are the learned potential's, on the structures that it relaxed.", "cells": [{"cell": "clean grain", "k_mesh": [6, 6, 6], "energy_eV": -1330853.9643856292, "stress_GPa": [[0.0317, 0.0, -0.0], [0.0, 0.0317, 0.0], [-0.0, 0.0, 0.0317]], "total_site_moment_bohr_magnetons": 0.0, "start_made_by": "the ideal lattice", "start_angstrom": {"symbols": ["W", "W", "W", "W", "W", "W", "W", "W", "W", "W", "W", "W", "W", "W", "W", "W", "W", "W", "W", "W", "W", "W", "W", "W", "W", "W", "W", "W", "W", "W", "W", "W", "W", "W", "W", "W", "W", "W", "W", "W", "W", "W", "W", "W", "W", "W", "W", "W", "W", "W", "W", "W", "W", "W", "W", "W", "W", "W", "W", "W", "W", "W", "W", "W", "W", "W", "W", "W", "W", "W", "W", "W", "W", "W", "W", "W", "W", "W", "W", "W", "W", "W", "W", "W", "W", "W", "W", "W", "W", "W", "W", "W", "W", "W", "W", "W", "W", "W", "W", "W", "W", "W", "W", "W", "W", "W", "W", "W", "W", "W", "W", "W", "W", "W", "W", "W", "W", "W", "W", "W", "W", "W", "W", "W", "W", "W", "W", "W"], "cell": [[12.6752, 0.0, 0.0], [0.0, 12.6752, 0.0], [0.0, 0.0, 12.6752]], "positions": [[0.0, 0.0, 0.0], [1.5844, 1.5844, 1.5844], [0.0, 0.0, 3.1688], [1.5844, 1.5844, 4.7532], [0.0, 0.0, 6.3376], [1.5844, 1.5844, 7.922], [0.0, 0.0, 9.5064], [1.5844, 1.5844, 11.0908], [0.0, 3.1688, 0.0], [1.5844, 4.7532, 1.5844], [0.0, 3.1688, 3.1688], [1.5844, 4.7532, 4.7532], [0.0, 3.1688, 6.3376], [1.5844, 4.7532, 7.922], [0.0, 3.1688, 9.5064], [1.5844, 4.7532, 11.0908], [0.0, 6.3376, 0.0], [1.5844, 7.922, 1.5844], [0.0, 6.3376, 3.1688], [1.5844, 7.922, 4.7532], [0.0, 6.3376, 6.3376], [1.5844, 7.922, 7.922], [0.0, 6.3376, 9.5064], [1.5844, 7.922, 11.0908], [0.0, 9.5064, 0.0], [1.5844, 11.0908, 1.5844], [0.0, 9.5064, 3.1688], [1.5844, 11.0908, 4.7532], [0.0, 9.5064, 6.3376], [1.5844, 11.0908, 7.922], [0.0, 9.5064, 9.5064], [1.5844, 11.0908, 11.0908], [3.1688, 0.0, 0.0], [4.7532, 1.5844, 1.5844], [3.1688, 0.0, 3.1688], [4.7532, 1.5844, 4.7532], [3.1688, 0.0, 6.3376], [4.7532, 1.5844, 7.922], [3.1688, 0.0, 9.5064], [4.7532, 1.5844, 11.0908], [3.1688, 3.1688, 0.0], [4.7532, 4.7532, 1.5844], [3.1688, 3.1688, 3.1688], [4.7532, 4.7532, 4.7532], [3.1688, 3.1688, 6.3376], [4.7532, 4.7532, 7.922], [3.1688, 3.1688, 9.5064], [4.7532, 4.7532, 11.0908], [3.1688, 6.3376, 0.0], [4.7532, 7.922, 1.5844], [3.1688, 6.3376, 3.1688], [4.7532, 7.922, 4.7532], [3.1688, 6.3376, 6.3376], [4.7532, 7.922, 7.922], [3.1688, 6.3376, 9.5064], [4.7532, 7.922, 11.0908], [3.1688, 9.5064, 0.0], [4.7532, 11.0908, 1.5844], [3.1688, 9.5064, 3.1688], [4.7532, 11.0908, 4.7532], [3.1688, 9.5064, 6.3376], [4.7532, 11.0908, 7.922], [3.1688, 9.5064, 9.5064], [4.7532, 11.0908, 11.0908], [6.3376, 0.0, 0.0], [7.922, 1.5844, 1.5844], [6.3376, 0.0, 3.1688], [7.922, 1.5844, 4.7532], [6.3376, 0.0, 6.3376], [7.922, 1.5844, 7.922], [6.3376, 0.0, 9.5064], [7.922, 1.5844, 11.0908], [6.3376, 3.1688, 0.0], [7.922, 4.7532, 1.5844], [6.3376, 3.1688, 3.1688], [7.922, 4.7532, 4.7532], [6.3376, 3.1688, 6.3376], [7.922, 4.7532, 7.922], [6.3376, 3.1688, 9.5064], [7.922, 4.7532, 11.0908], [6.3376, 6.3376, 0.0], [7.922, 7.922, 1.5844], [6.3376, 6.3376, 3.1688], [7.922, 7.922, 4.7532], [6.3376, 6.3376, 6.3376], [7.922, 7.922, 7.922], [6.3376, 6.3376, 9.5064], [7.922, 7.922, 11.0908], [6.3376, 9.5064, 0.0], [7.922, 11.0908, 1.5844], [6.3376, 9.5064, 3.1688], [7.922, 11.0908, 4.7532], [6.3376, 9.5064, 6.3376], [7.922, 11.0908, 7.922], [6.3376, 9.5064, 9.5064], [7.922, 11.0908, 11.0908], [9.5064, 0.0, 0.0], [11.0908, 1.5844, 1.5844], [9.5064, 0.0, 3.1688], [11.0908, 1.5844, 4.7532], [9.5064, 0.0, 6.3376], [11.0908, 1.5844, 7.922], [9.5064, 0.0, 9.5064], [11.0908, 1.5844, 11.0908], [9.5064, 3.1688, 0.0], [11.0908, 4.7532, 1.5844], [9.5064, 3.1688, 3.1688], [11.0908, 4.7532, 4.7532], [9.5064, 3.1688, 6.3376], [11.0908, 4.7532, 7.922], [9.5064, 3.1688, 9.5064], [11.0908, 4.7532, 11.0908], [9.5064, 6.3376, 0.0], [11.0908, 7.922, 1.5844], [9.5064, 6.3376, 3.1688], [11.0908, 7.922, 4.7532], [9.5064, 6.3376, 6.3376], [11.0908, 7.922, 7.922], [9.5064, 6.3376, 9.5064], [11.0908, 7.922, 11.0908], [9.5064, 9.5064, 0.0], [11.0908, 11.0908, 1.5844], [9.5064, 9.5064, 3.1688], [11.0908, 11.0908, 4.7532], [9.5064, 9.5064, 6.3376], [11.0908, 11.0908, 7.922], [9.5064, 9.5064, 9.5064], [11.0908, 11.0908, 11.0908]]}, "relaxed_by_dft_angstrom": {"symbols": ["W", "W", "W", "W", "W", "W", "W", "W", "W", "W", "W", "W", "W", "W", "W", "W", "W", "W", "W", "W", "W", "W", "W", "W", "W", "W", "W", "W", "W", "W", "W", "W", "W", "W", "W", "W", "W", "W", "W", "W", "W", "W", "W", "W", "W", "W", "W", "W", "W", "W", "W", "W", "W", "W", "W", "W", "W", "W", "W", "W", "W", "W", "W", "W", "W", "W", "W", "W", "W", "W", "W", "W", "W", "W", "W", "W", "W", "W", "W", "W", "W", "W", "W", "W", "W", "W", "W", "W", "W", "W", "W", "W", "W", "W", "W", "W", "W", "W", "W", "W", "W", "W", "W", "W", "W", "W", "W", "W", "W", "W", "W", "W", "W", "W", "W", "W", "W", "W", "W", "W", "W", "W", "W", "W", "W", "W", "W", "W"], "cell": [[12.6752, 0.0, 0.0], [0.0, 12.6752, 0.0], [0.0, 0.0, 12.6752]], "positions": [[-0.0, -0.0, -0.0], [1.5844, 1.5844, 1.5844], [-0.0, -0.0, 3.1688], [1.5844, 1.5844, 4.7532], [-0.0, -0.0, 6.3376], [1.5844, 1.5844, 7.922], [-0.0, -0.0, 9.5064], [1.5844, 1.5844, 11.0908], [-0.0, 3.1688, -0.0], [1.5844, 4.7532, 1.5844], [-0.0, 3.1688, 3.1688], [1.5844, 4.7532, 4.7532], [-0.0, 3.1688, 6.3376], [1.5844, 4.7532, 7.922], [-0.0, 3.1688, 9.5064], [1.5844, 4.7532, 11.0908], [-0.0, 6.3376, -0.0], [1.5844, 7.922, 1.5844], [-0.0, 6.3376, 3.1688], [1.5844, 7.922, 4.7532], [-0.0, 6.3376, 6.3376], [1.5844, 7.922, 7.922], [-0.0, 6.3376, 9.5064], [1.5844, 7.922, 11.0908], [-0.0, 9.5064, -0.0], [1.5844, 11.0908, 1.5844], [-0.0, 9.5064, 3.1688], [1.5844, 11.0908, 4.7532], [-0.0, 9.5064, 6.3376], [1.5844, 11.0908, 7.922], [-0.0, 9.5064, 9.5064], [1.5844, 11.0908, 11.0908], [3.1688, -0.0, -0.0], [4.7532, 1.5844, 1.5844], [3.1688, -0.0, 3.1688], [4.7532, 1.5844, 4.7532], [3.1688, -0.0, 6.3376], [4.7532, 1.5844, 7.922], [3.1688, -0.0, 9.5064], [4.7532, 1.5844, 11.0908], [3.1688, 3.1688, -0.0], [4.7532, 4.7532, 1.5844], [3.1688, 3.1688, 3.1688], [4.7532, 4.7532, 4.7532], [3.1688, 3.1688, 6.3376], [4.7532, 4.7532, 7.922], [3.1688, 3.1688, 9.5064], [4.7532, 4.7532, 11.0908], [3.1688, 6.3376, -0.0], [4.7532, 7.922, 1.5844], [3.1688, 6.3376, 3.1688], [4.7532, 7.922, 4.7532], [3.1688, 6.3376, 6.3376], [4.7532, 7.922, 7.922], [3.1688, 6.3376, 9.5064], [4.7532, 7.922, 11.0908], [3.1688, 9.5064, -0.0], [4.7532, 11.0908, 1.5844], [3.1688, 9.5064, 3.1688], [4.7532, 11.0908, 4.7532], [3.1688, 9.5064, 6.3376], [4.7532, 11.0908, 7.922], [3.1688, 9.5064, 9.5064], [4.7532, 11.0908, 11.0908], [6.3376, -0.0, -0.0], [7.922, 1.5844, 1.5844], [6.3376, -0.0, 3.1688], [7.922, 1.5844, 4.7532], [6.3376, -0.0, 6.3376], [7.922, 1.5844, 7.922], [6.3376, -0.0, 9.5064], [7.922, 1.5844, 11.0908], [6.3376, 3.1688, -0.0], [7.922, 4.7532, 1.5844], [6.3376, 3.1688, 3.1688], [7.922, 4.7532, 4.7532], [6.3376, 3.1688, 6.3376], [7.922, 4.7532, 7.922], [6.3376, 3.1688, 9.5064], [7.922, 4.7532, 11.0908], [6.3376, 6.3376, -0.0], [7.922, 7.922, 1.5844], [6.3376, 6.3376, 3.1688], [7.922, 7.922, 4.7532], [6.3376, 6.3376, 6.3376], [7.922, 7.922, 7.922], [6.3376, 6.3376, 9.5064], [7.922, 7.922, 11.0908], [6.3376, 9.5064, -0.0], [7.922, 11.0908, 1.5844], [6.3376, 9.5064, 3.1688], [7.922, 11.0908, 4.7532], [6.3376, 9.5064, 6.3376], [7.922, 11.0908, 7.922], [6.3376, 9.5064, 9.5064], [7.922, 11.0908, 11.0908], [9.5064, -0.0, -0.0], [11.0908, 1.5844, 1.5844], [9.5064, -0.0, 3.1688], [11.0908, 1.5844, 4.7532], [9.5064, -0.0, 6.3376], [11.0908, 1.5844, 7.922], [9.5064, -0.0, 9.5064], [11.0908, 1.5844, 11.0908], [9.5064, 3.1688, -0.0], [11.0908, 4.7532, 1.5844], [9.5064, 3.1688, 3.1688], [11.0908, 4.7532, 4.7532], [9.5064, 3.1688, 6.3376], [11.0908, 4.7532, 7.922], [9.5064, 3.1688, 9.5064], [11.0908, 4.7532, 11.0908], [9.5064, 6.3376, -0.0], [11.0908, 7.922, 1.5844], [9.5064, 6.3376, 3.1688], [11.0908, 7.922, 4.7532], [9.5064, 6.3376, 6.3376], [11.0908, 7.922, 7.922], [9.5064, 6.3376, 9.5064], [11.0908, 7.922, 11.0908], [9.5064, 9.5064, -0.0], [11.0908, 11.0908, 1.5844], [9.5064, 9.5064, 3.1688], [11.0908, 11.0908, 4.7532], [9.5064, 9.5064, 6.3376], [11.0908, 11.0908, 7.922], [9.5064, 9.5064, 9.5064], [11.0908, 11.0908, 11.0908]]}}, {"cell": "grain with one Ge", "site": "in place of one W, 14 neighbours at 2.77–3.15 Å and the next at 4.48", "energy_from_the_grain_eV": 0.0, "k_mesh": [6, 6, 6], "energy_eV": -1324758.480220555, "stress_GPa": [[0.2546, 0.0, -0.0], [0.0, 0.2546, 0.0], [-0.0, 0.0, 0.2546]], "total_site_moment_bohr_magnetons": 0.0, "start_made_by": "relaxation in the learned potential PET-OMat", "start_angstrom": {"symbols": ["Ge", "W", "W", "W", "W", "W", "W", "W", "W", "W", "W", "W", "W", "W", "W", "W", "W", "W", "W", "W", "W", "W", "W", "W", "W", "W", "W", "W", "W", "W", "W", "W", "W", "W", "W", "W", "W", "W", "W", "W", "W", "W", "W", "W", "W", "W", "W", "W", "W", "W", "W", "W", "W", "W", "W", "W", "W", "W", "W", "W", "W", "W", "W", "W", "W", "W", "W", "W", "W", "W", "W", "W", "W", "W", "W", "W", "W", "W", "W", "W", "W", "W", "W", "W", "W", "W", "W", "W", "W", "W", "W", "W", "W", "W", "W", "W", "W", "W", "W", "W", "W", "W", "W", "W", "W", "W", "W", "W", "W", "W", "W", "W", "W", "W", "W", "W", "W", "W", "W", "W", "W", "W", "W", "W", "W", "W", "W", "W"], "cell": [[12.6752, 0.0, 0.0], [0.0, 12.6752, 0.0], [0.0, 0.0, 12.6752]], "positions": [[0.000457, 0.001355, 0.004553], [1.594663, 1.595561, 1.598759], [0.000457, 0.001355, 3.153661], [1.584676, 1.585574, 4.760905], [0.000457, 0.001355, 6.342153], [1.584676, 1.585574, 7.9234], [0.000457, 0.001355, 9.530644], [1.594663, 1.595561, 11.085547], [0.000457, 3.150464, 0.004553], [1.584676, 4.757708, 1.588772], [0.000457, 3.167458, 3.170655], [1.584214, 4.753547, 4.756745], [0.000457, 3.169131, 6.342153], [1.584214, 4.753547, 7.927561], [0.000457, 3.167458, 9.51365], [1.584676, 4.757708, 11.095534], [0.000457, 6.338955, 0.004553], [1.584676, 7.920203, 1.588772], [0.000457, 6.338955, 3.172328], [1.584214, 7.924363, 4.756745], [0.000457, 6.338955, 6.342153], [1.584214, 7.924363, 7.927561], [0.000457, 6.338955, 9.511978], [1.584676, 7.920203, 11.095534], [0.000457, 9.527447, 0.004553], [1.594663, 11.08235, 1.598759], [0.000457, 9.510453, 3.170655], [1.584676, 11.092337, 4.760905], [0.000457, 9.50878, 6.342153], [1.584676, 11.092337, 7.9234], [0.000457, 9.510453, 9.51365], [1.594663, 11.08235, 11.085547], [3.149566, 0.001355, 0.004553], [4.75681, 1.585574, 1.588772], [3.16656, 0.001355, 3.170655], [4.752649, 1.585112, 4.756745], [3.168232, 0.001355, 6.342153], [4.752649, 1.585112, 7.927561], [3.16656, 0.001355, 9.51365], [4.75681, 1.585574, 11.095534], [3.16656, 3.167458, 0.004553], [4.752649, 4.753547, 1.588309], [3.166301, 3.167199, 3.170396], [4.754195, 4.755093, 4.75829], [3.168649, 3.169548, 6.342153], [4.754195, 4.755093, 7.926015], [3.166301, 3.167199, 9.513909], [4.752649, 4.753547, 11.095996], [3.168232, 6.338955, 0.004553], [4.752649, 7.924363, 1.588309], [3.168649, 6.338955, 3.172745], [4.754195, 7.922818, 4.75829], [3.169828, 6.338955, 6.342153], [4.754195, 7.922818, 7.926015], [3.168649, 6.338955, 9.511561], [4.752649, 7.924363, 11.095996], [3.16656, 9.510453, 0.004553], [4.75681, 11.092337, 1.588772], [3.166301, 9.510712, 3.170396], [4.752649, 11.092799, 4.756745], [3.168649, 9.508363, 6.342153], [4.752649, 11.092799, 7.927561], [3.166301, 9.510712, 9.513909], [4.75681, 11.092337, 11.095534], [6.338057, 0.001355, 0.004553], [7.919305, 1.585574, 1.588772], [6.338057, 0.001355, 3.172328], [7.923465, 1.585112, 4.756745], [6.338057, 0.001355, 6.342153], [7.923465, 1.585112, 7.927561], [6.338057, 0.001355, 9.511978], [7.919305, 1.585574, 11.095534], [6.338057, 3.169131, 0.004553], [7.923465, 4.753547, 1.588309], [6.338057, 3.169548, 3.172745], [7.92192, 4.755093, 4.75829], [6.338057, 3.170726, 6.342153], [7.92192, 4.755093, 7.926015], [6.338057, 3.169548, 9.511561], [7.923465, 4.753547, 11.095996], [6.338057, 6.338955, 0.004553], [7.923465, 7.924363, 1.588309], [6.338057, 6.338955, 3.173924], [7.92192, 7.922818, 4.75829], [6.338057, 6.338955, 6.342153], [7.92192, 7.922818, 7.926015], [6.338057, 6.338955, 9.510382], [7.923465, 7.924363, 11.095996], [6.338057, 9.50878, 0.004553], [7.919305, 11.092337, 1.588772], [6.338057, 9.508363, 3.172745], [7.923465, 11.092799, 4.756745], [6.338057, 9.507184, 6.342153], [7.923465, 11.092799, 7.927561], [6.338057, 9.508363, 9.511561], [7.919305, 11.092337, 11.095534], [9.526549, 0.001355, 0.004553], [11.081451, 1.595561, 1.598759], [9.509555, 0.001355, 3.170655], [11.091438, 1.585574, 4.760905], [9.507882, 0.001355, 6.342153], [11.091438, 1.585574, 7.9234], [9.509555, 0.001355, 9.51365], [11.081451, 1.595561, 11.085547], [9.509555, 3.167458, 0.004553], [11.091438, 4.757708, 1.588772], [9.509814, 3.167199, 3.170396], [11.091901, 4.753547, 4.756745], [9.507465, 3.169548, 6.342153], [11.091901, 4.753547, 7.927561], [9.509814, 3.167199, 9.513909], [11.091438, 4.757708, 11.095534], [9.507882, 6.338955, 0.004553], [11.091438, 7.920203, 1.588772], [9.507465, 6.338955, 3.172745], [11.091901, 7.924363, 4.756745], [9.506286, 6.338955, 6.342153], [11.091901, 7.924363, 7.927561], [9.507465, 6.338955, 9.511561], [11.091438, 7.920203, 11.095534], [9.509555, 9.510453, 0.004553], [11.081451, 11.08235, 1.598759], [9.509814, 9.510712, 3.170396], [11.091438, 11.092337, 4.760905], [9.507465, 9.508363, 6.342153], [11.091438, 11.092337, 7.9234], [9.509814, 9.510712, 9.513909], [11.081451, 11.08235, 11.085547]]}, "relaxed_by_dft_angstrom": {"symbols": ["Ge", "W", "W", "W", "W", "W", "W", "W", "W", "W", "W", "W", "W", "W", "W", "W", "W", "W", "W", "W", "W", "W", "W", "W", "W", "W", "W", "W", "W", "W", "W", "W", "W", "W", "W", "W", "W", "W", "W", "W", "W", "W", "W", "W", "W", "W", "W", "W", "W", "W", "W", "W", "W", "W", "W", "W", "W", "W", "W", "W", "W", "W", "W", "W", "W", "W", "W", "W", "W", "W", "W", "W", "W", "W", "W", "W", "W", "W", "W", "W", "W", "W", "W", "W", "W", "W", "W", "W", "W", "W", "W", "W", "W", "W", "W", "W", "W", "W", "W", "W", "W", "W", "W", "W", "W", "W", "W", "W", "W", "W", "W", "W", "W", "W", "W", "W", "W", "W", "W", "W", "W", "W", "W", "W", "W", "W", "W", "W"], "cell": [[12.6752, 0.0, 0.0], [0.0, 12.6752, 0.0], [0.0, 0.0, 12.6752]], "positions": [[0.000457, 0.001355, 0.004553], [1.598644, 1.599542, 1.60274], [0.000457, 0.001355, 3.154217], [1.584555, 1.585453, 4.762129], [0.000457, 0.001355, 6.342153], [1.584555, 1.585453, 7.922177], [0.000457, 0.001355, 9.530089], [1.598644, 1.599542, 11.081566], [0.000457, 3.151019, 0.004553], [1.584555, 4.758931, 1.58865], [0.000457, 3.170904, 3.174101], [1.584685, 4.753333, 4.75653], [0.000457, 3.170476, 6.342153], [1.584685, 4.753333, 7.927775], [0.000457, 3.170904, 9.510205], [1.584555, 4.758931, 11.095655], [0.000457, 6.338955, 0.004553], [1.584555, 7.918979, 1.58865], [0.000457, 6.338955, 3.173673], [1.584685, 7.924578, 4.75653], [0.000457, 6.338955, 6.342153], [1.584685, 7.924578, 7.927775], [0.000457, 6.338955, 9.510632], [1.584555, 7.918979, 11.095655], [0.000457, 9.526891, 0.004553], [1.598644, 11.078368, 1.60274], [0.000457, 9.507007, 3.174101], [1.584555, 11.092458, 4.762129], [0.000457, 9.507435, 6.342153], [1.584555, 11.092458, 7.922177], [0.000457, 9.507007, 9.510205], [1.598644, 11.078368, 11.081566], [3.150121, 0.001355, 0.004553], [4.758033, 1.585453, 1.58865], [3.170005, 0.001355, 3.174101], [4.752435, 1.585583, 4.75653], [3.169578, 0.001355, 6.342153], [4.752435, 1.585583, 7.927775], [3.170005, 0.001355, 9.510205], [4.758033, 1.585453, 11.095655], [3.170005, 3.170904, 0.004553], [4.752435, 4.753333, 1.588781], [3.166656, 3.167554, 3.170752], [4.753917, 4.754816, 4.758013], [3.168434, 3.169332, 6.342153], [4.753917, 4.754816, 7.926293], [3.166656, 3.167554, 9.513554], [4.752435, 4.753333, 11.095525], [3.169578, 6.338955, 0.004553], [4.752435, 7.924578, 1.588781], [3.168434, 6.338955, 3.17253], [4.753917, 7.923095, 4.758013], [3.17248, 6.338955, 6.342153], [4.753917, 7.923095, 7.926293], [3.168434, 6.338955, 9.511776], [4.752435, 7.924578, 11.095525], [3.170005, 9.507007, 0.004553], [4.758033, 11.092458, 1.58865], [3.166656, 9.510356, 3.170752], [4.752435, 11.092327, 4.75653], [3.168434, 9.508579, 6.342153], [4.752435, 11.092327, 7.927775], [3.166656, 9.510356, 9.513554], [4.758033, 11.092458, 11.095655], [6.338057, 0.001355, 0.004553], [7.918081, 1.585453, 1.58865], [6.338057, 0.001355, 3.173673], [7.92368, 1.585583, 4.75653], [6.338057, 0.001355, 6.342153], [7.92368, 1.585583, 7.927775], [6.338057, 0.001355, 9.510632], [7.918081, 1.585453, 11.095655], [6.338057, 3.170476, 0.004553], [7.92368, 4.753333, 1.588781], [6.338057, 3.169332, 3.17253], [7.922197, 4.754816, 4.758013], [6.338057, 3.173378, 6.342153], [7.922197, 4.754816, 7.926293], [6.338057, 3.169332, 9.511776], [7.92368, 4.753333, 11.095525], [6.338057, 6.338955, 0.004553], [7.92368, 7.924578, 1.588781], [6.338057, 6.338955, 3.176575], [7.922197, 7.923095, 4.758013], [6.338057, 6.338955, 6.342153], [7.922197, 7.923095, 7.926293], [6.338057, 6.338955, 9.50773], [7.92368, 7.924578, 11.095525], [6.338057, 9.507435, 0.004553], [7.918081, 11.092458, 1.58865], [6.338057, 9.508579, 3.17253], [7.92368, 11.092327, 4.75653], [6.338057, 9.504533, 6.342153], [7.92368, 11.092327, 7.927775], [6.338057, 9.508579, 9.511776], [7.918081, 11.092458, 11.095655], [9.525993, 0.001355, 0.004553], [11.07747, 1.599542, 1.60274], [9.506109, 0.001355, 3.174101], [11.09156, 1.585453, 4.762129], [9.506537, 0.001355, 6.342153], [11.09156, 1.585453, 7.922177], [9.506109, 0.001355, 9.510205], [11.07747, 1.599542, 11.081566], [9.506109, 3.170904, 0.004553], [11.09156, 4.758931, 1.58865], [9.509458, 3.167554, 3.170752], [11.091429, 4.753333, 4.75653], [9.50768, 3.169332, 6.342153], [11.091429, 4.753333, 7.927775], [9.509458, 3.167554, 9.513554], [11.09156, 4.758931, 11.095655], [9.506537, 6.338955, 0.004553], [11.09156, 7.918979, 1.58865], [9.50768, 6.338955, 3.17253], [11.091429, 7.924578, 4.75653], [9.503635, 6.338955, 6.342153], [11.091429, 7.924578, 7.927775], [9.50768, 6.338955, 9.511776], [11.09156, 7.918979, 11.095655], [9.506109, 9.507007, 0.004553], [11.07747, 11.078368, 1.60274], [9.509458, 9.510356, 3.170752], [11.09156, 11.092458, 4.762129], [9.50768, 9.508579, 6.342153], [11.09156, 11.092458, 7.922177], [9.509458, 9.510356, 9.513554], [11.07747, 11.078368, 11.081566]]}}, {"cell": "clean Σ3(111) tilt boundary", "k_mesh": [5, 5, 2], "energy_eV": -998118.0298213629, "stress_GPa": [[3.2011, 0.0045, -0.0], [0.0045, 3.2063, 0.0], [-0.0, 0.0, 0.6049]], "total_site_moment_bohr_magnetons": 0.0, "start_made_by": "relaxation in the learned potential PET-OMat", "start_angstrom": {"symbols": ["W", "W", "W", "W", "W", "W", "W", "W", "W", "W", "W", "W", "W", "W", "W", "W", "W", "W", "W", "W", "W", "W", "W", "W", "W", "W", "W", "W", "W", "W", "W", "W", "W", "W", "W", "W", "W", "W", "W", "W", "W", "W", "W", "W", "W", "W", "W", "W", "W", "W", "W", "W", "W", "W", "W", "W", "W", "W", "W", "W", "W", "W", "W", "W", "W", "W", "W", "W", "W", "W", "W", "W", "W", "W", "W", "W", "W", "W", "W", "W", "W", "W", "W", "W", "W", "W", "W", "W", "W", "W", "W", "W", "W", "W", "W", "W"], "cell": [[8.96272, -0.0, -0.0], [4.48136, 7.761943, -0.0], [-2.24068, 1.293657, 22.683283]], "positions": [[3.373783, 1.951391, 17.48035], [5.614534, 3.245007, 18.725477], [7.855053, 4.538757, 19.48855], [3.374066, 1.951228, 20.377689], [5.614447, 3.245057, 21.345914], [7.854928, 4.538829, 22.229298], [1.132801, 0.657908, 0.478503], [3.373283, 1.95168, 1.361887], [5.613664, 3.245509, 2.330112], [1.132676, 0.65798, 3.219251], [3.373195, 1.95173, 3.982324], [5.613946, 3.245346, 5.227451], [5.614208, 3.245195, 16.236951], [3.373164, 4.539063, 15.473301], [3.37325, 1.951699, 14.583852], [5.613972, 3.245331, 13.614098], [3.37338, 4.538938, 12.741907], [3.373524, 1.95154, 11.819066], [5.614205, 3.245197, 10.888735], [1.132989, 0.657799, 9.965894], [3.373757, 1.951406, 9.093703], [5.614479, 3.245039, 8.123949], [1.133206, 0.657674, 7.2345], [3.373521, 1.951542, 6.47085], [5.614463, 5.832362, 17.48035], [7.855214, 7.125979, 18.725477], [10.095733, 8.419729, 19.48855], [5.614745, 5.832199, 20.377689], [7.855127, 7.126029, 21.345914], [10.095608, 8.419801, 22.229298], [3.373481, 4.538879, 0.478503], [5.613963, 5.832651, 1.361887], [7.854344, 7.126481, 2.330112], [3.373356, 4.538952, 3.219251], [5.613875, 5.832702, 3.982324], [7.854626, 7.126318, 5.227451], [7.854888, 7.126167, 16.236951], [5.613844, 8.420034, 15.473301], [5.61393, 5.83267, 14.583852], [7.854652, 7.126303, 13.614098], [5.61406, 8.419909, 12.741907], [5.614204, 5.832512, 11.819066], [7.854885, 7.126169, 10.888735], [3.373669, 4.538771, 9.965894], [5.614437, 5.832377, 9.093703], [7.855159, 7.12601, 8.123949], [3.373886, 4.538646, 7.2345], [5.614201, 5.832514, 6.47085], [-1.107577, 1.951391, 17.48035], [1.133174, 3.245007, 18.725477], [3.373693, 4.538757, 19.48855], [-1.107294, 1.951228, 20.377689], [1.133087, 3.245057, 21.345914], [3.373568, 4.538829, 22.229298], [5.614161, 0.657908, 0.478503], [7.854642, 1.95168, 1.361887], [10.095024, 3.245509, 2.330112], [5.614036, 0.65798, 3.219251], [7.854555, 1.95173, 3.982324], [10.095306, 3.245346, 5.227451], [1.132848, 3.245195, 16.236951], [7.854524, 4.539063, 15.473301], [7.85461, 1.951699, 14.583852], [1.132612, 3.245331, 13.614098], [7.85474, 4.538938, 12.741907], [7.854884, 1.95154, 11.819066], [1.132845, 3.245197, 10.888735], [5.614349, 0.657799, 9.965894], [7.855117, 1.951406, 9.093703], [1.133119, 3.245039, 8.123949], [5.614566, 0.657674, 7.2345], [7.854881, 1.951542, 6.47085], [1.133103, 5.832362, 17.48035], [3.373854, 7.125979, 18.725477], [5.614373, 8.419729, 19.48855], [1.133386, 5.832199, 20.377689], [3.373767, 7.126029, 21.345914], [5.614248, 8.419801, 22.229298], [7.854841, 4.538879, 0.478503], [10.095322, 5.832651, 1.361887], [12.335704, 7.126481, 2.330112], [7.854716, 4.538952, 3.219251], [10.095235, 5.832702, 3.982324], [12.335986, 7.126318, 5.227451], [3.373528, 7.126167, 16.236951], [10.095204, 8.420034, 15.473301], [10.09529, 5.83267, 14.583852], [3.373292, 7.126303, 13.614098], [10.09542, 8.419909, 12.741907], [10.095564, 5.832512, 11.819066], [3.373525, 7.126169, 10.888735], [7.855029, 4.538771, 9.965894], [10.095797, 5.832377, 9.093703], [3.373799, 7.12601, 8.123949], [7.855245, 4.538646, 7.2345], [10.095561, 5.832514, 6.47085]]}, "relaxed_by_dft_angstrom": {"symbols": ["W", "W", "W", "W", "W", "W", "W", "W", "W", "W", "W", "W", "W", "W", "W", "W", "W", "W", "W", "W", "W", "W", "W", "W", "W", "W", "W", "W", "W", "W", "W", "W", "W", "W", "W", "W", "W", "W", "W", "W", "W", "W", "W", "W", "W", "W", "W", "W", "W", "W", "W", "W", "W", "W", "W", "W", "W", "W", "W", "W", "W", "W", "W", "W", "W", "W", "W", "W", "W", "W", "W", "W", "W", "W", "W", "W", "W", "W", "W", "W", "W", "W", "W", "W", "W", "W", "W", "W", "W", "W", "W", "W", "W", "W", "W", "W"], "cell": [[8.96272, 0.0, 0.0], [4.48136, 7.761943, 0.0], [-2.24068, 1.293657, 22.683283]], "positions": [[3.37345, 1.951583, 17.48807], [5.614173, 3.245215, 18.728719], [7.8549, 4.538845, 19.471028], [3.373553, 1.951524, 20.388191], [5.614162, 3.245222, 21.335154], [7.854886, 4.538853, 22.244527], [1.132843, 0.657884, 0.463274], [3.373567, 1.951516, 1.372647], [5.614177, 3.245213, 2.31961], [1.132829, 0.657892, 3.236773], [3.373556, 1.951522, 3.979082], [5.61428, 3.245154, 5.219731], [5.614155, 3.245226, 16.237531], [3.373458, 4.538893, 15.479676], [3.373469, 1.951572, 14.577424], [5.614112, 3.245251, 13.626086], [3.373487, 4.538876, 12.730171], [3.373558, 1.951521, 11.828872], [5.614171, 3.245217, 10.878929], [1.132883, 0.657861, 9.97763], [3.373617, 1.951486, 9.081715], [5.614261, 3.245165, 8.130377], [1.132911, 0.657844, 7.228125], [3.373575, 1.951511, 6.47027], [5.61413, 5.832555, 17.48807], [7.854853, 7.126187, 18.728719], [10.09558, 8.419817, 19.471028], [5.614233, 5.832495, 20.388191], [7.854842, 7.126193, 21.335154], [10.095566, 8.419825, 22.244527], [3.373523, 4.538855, 0.463274], [5.614247, 5.832487, 1.372647], [7.854857, 7.126185, 2.31961], [3.373509, 4.538863, 3.236773], [5.614236, 5.832494, 3.979082], [7.85496, 7.126125, 5.219731], [7.854835, 7.126198, 16.237531], [5.614138, 8.419864, 15.479676], [5.614149, 5.832544, 14.577424], [7.854792, 7.126222, 13.626086], [5.614167, 8.419848, 12.730171], [5.614238, 5.832492, 11.828872], [7.854851, 7.126188, 10.878929], [3.373563, 4.538832, 9.97763], [5.614297, 5.832458, 9.081715], [7.854941, 7.126136, 8.130377], [3.373591, 4.538816, 7.228125], [5.614255, 5.832483, 6.47027], [-1.10791, 1.951583, 17.48807], [1.132813, 3.245215, 18.728719], [3.37354, 4.538845, 19.471028], [-1.107807, 1.951524, 20.388191], [1.132802, 3.245222, 21.335154], [3.373526, 4.538853, 22.244527], [5.614203, 0.657884, 0.463274], [7.854927, 1.951516, 1.372647], [10.095537, 3.245213, 2.31961], [5.614189, 0.657892, 3.236773], [7.854916, 1.951522, 3.979082], [10.09564, 3.245154, 5.219731], [1.132795, 3.245226, 16.237531], [7.854818, 4.538893, 15.479676], [7.854829, 1.951572, 14.577424], [1.132752, 3.245251, 13.626086], [7.854847, 4.538876, 12.730171], [7.854918, 1.951521, 11.828872], [1.132811, 3.245217, 10.878929], [5.614243, 0.657861, 9.97763], [7.854977, 1.951486, 9.081715], [1.132901, 3.245165, 8.130377], [5.614271, 0.657844, 7.228125], [7.854935, 1.951511, 6.47027], [1.13277, 5.832555, 17.48807], [3.373493, 7.126187, 18.728719], [5.61422, 8.419817, 19.471028], [1.132873, 5.832495, 20.388191], [3.373482, 7.126193, 21.335154], [5.614206, 8.419825, 22.244527], [7.854883, 4.538855, 0.463274], [10.095607, 5.832487, 1.372647], [12.336217, 7.126185, 2.31961], [7.854869, 4.538863, 3.236773], [10.095596, 5.832494, 3.979082], [12.33632, 7.126125, 5.219731], [3.373475, 7.126198, 16.237531], [10.095498, 8.419864, 15.479676], [10.095509, 5.832544, 14.577424], [3.373432, 7.126222, 13.626086], [10.095527, 8.419848, 12.730171], [10.095598, 5.832492, 11.828872], [3.373491, 7.126188, 10.878929], [7.854923, 4.538832, 9.97763], [10.095657, 5.832458, 9.081715], [3.373581, 7.126136, 8.130377], [7.854951, 4.538816, 7.228125], [10.095615, 5.832483, 6.47027]]}}, {"cell": "Σ3(111) tilt boundary with one Ge", "site": "interstitial, 11 neighbours at 2.34–2.88 Å and the next at 3.97", "energy_from_the_grain_eV": -1.288, "k_mesh": [5, 5, 2], "energy_eV": -1002420.9744582695, "stress_GPa": [[1.8093, 0.0013, -0.0165], [0.0013, 1.8109, 0.0095], [-0.0165, 0.0095, -3.1034]], "total_site_moment_bohr_magnetons": 0.0, "start_made_by": "relaxation in the learned potential PET-OMat", "start_angstrom": {"symbols": ["W", "W", "W", "W", "W", "W", "W", "W", "W", "W", "W", "W", "W", "W", "W", "W", "W", "W", "W", "W", "W", "W", "W", "W", "W", "W", "W", "W", "W", "W", "W", "W", "W", "W", "W", "W", "W", "W", "W", "W", "W", "W", "W", "W", "W", "W", "W", "W", "W", "W", "W", "W", "W", "W", "W", "W", "W", "W", "W", "W", "W", "W", "W", "W", "W", "W", "W", "W", "W", "W", "W", "W", "W", "W", "W", "W", "W", "W", "W", "W", "W", "W", "W", "W", "W", "W", "W", "W", "W", "W", "W", "W", "W", "W", "W", "W", "Ge"], "cell": [[8.96272, 0.0, 0.0], [4.48136, 7.761943, 0.0], [-2.24068, 1.293657, 22.683283]], "positions": [[3.463039, 1.98494, 17.506124], [5.618044, 3.23315, 18.763301], [7.857444, 4.527726, 19.511729], [3.400684, 1.954803, 20.483747], [5.616407, 3.234095, 21.387068], [7.860517, 4.529372, 22.299907], [1.128297, 0.650678, 0.533202], [3.375972, 1.94994, 1.425225], [5.617148, 3.233667, 2.368497], [1.13198, 0.648552, 3.28877], [3.376073, 1.944694, 4.012443], [5.619601, 3.232251, 5.244601], [5.621824, 3.230968, 16.243714], [3.381672, 4.52432, 15.477189], [3.40541, 1.950934, 14.525059], [5.62209, 3.230815, 13.614157], [3.378271, 4.526283, 12.714057], [3.3894, 1.941364, 11.801996], [5.622333, 3.230674, 10.867253], [1.140782, 0.64347, 9.944813], [3.383572, 1.938292, 9.077214], [5.621942, 3.2309, 8.13114], [1.139564, 0.644171, 7.223813], [3.382236, 1.93818, 6.487853], [5.621522, 5.723543, 17.506124], [7.85044, 7.118905, 18.777117], [10.097968, 8.408427, 19.511729], [5.616445, 5.792613, 20.483747], [7.873318, 7.105695, 21.405275], [10.098079, 8.404943, 22.299907], [3.376082, 4.527547, 0.513872], [5.608301, 5.816447, 1.425225], [7.857544, 7.114803, 2.402594], [3.375863, 4.527673, 3.27975], [5.612894, 5.818982, 4.012443], [7.860902, 7.112864, 5.250642], [7.856501, 7.115405, 16.231327], [5.621528, 8.405767, 15.167538], [5.622158, 5.790456, 14.525059], [7.877638, 7.103201, 13.594881], [5.62202, 8.405484, 12.602612], [5.622441, 5.809105, 11.801996], [7.869726, 7.10777, 10.862361], [3.381402, 4.524476, 9.969564], [5.622187, 5.815688, 9.077214], [7.863495, 7.111367, 8.129409], [3.380688, 4.524888, 7.232666], [5.621617, 5.816902, 6.487853], [-1.182453, 1.984789, 17.507563], [1.136102, 3.225803, 18.77716], [3.376712, 4.527183, 19.511051], [-1.129889, 1.954442, 20.483344], [1.13547, 3.252732, 21.405396], [3.372976, 4.52934, 22.300056], [5.62358, 0.650626, 0.533342], [7.857332, 1.940297, 1.421557], [10.097727, 3.233938, 2.368361], [5.619954, 0.648562, 3.288859], [7.857978, 1.939923, 4.011854], [10.101079, 3.2329, 5.243992], [1.140897, 3.225711, 16.230469], [7.862486, 4.524672, 15.477387], [7.839031, 1.950862, 14.525183], [1.140917, 3.248085, 13.594298], [7.866357, 4.526224, 12.714183], [7.855416, 1.941403, 11.801728], [1.141072, 3.238569, 10.861914], [5.622426, 0.643185, 9.969748], [7.860687, 1.938358, 9.077031], [1.140818, 3.231805, 8.128182], [5.622056, 0.644012, 7.233087], [7.860261, 1.938606, 6.487708], [1.138053, 5.819674, 17.505624], [3.383436, 7.1183, 18.77716], [5.615804, 8.409071, 19.833387], [1.13558, 5.821101, 20.419082], [3.359799, 7.105381, 21.405396], [5.616083, 8.408911, 22.420099], [7.857344, 4.519618, 0.533342], [10.106135, 5.816578, 1.4254], [12.338562, 7.11518, 2.368361], [7.857318, 4.523789, 3.288859], [10.10238, 5.818747, 4.014317], [12.341138, 7.112796, 5.243992], [3.385914, 7.114192, 16.230469], [10.103134, 8.405587, 15.477387], [10.10326, 5.818239, 14.585139], [3.366548, 7.102988, 13.594298], [10.103725, 8.40146, 12.714183], [10.103673, 5.817999, 11.817322], [3.374865, 7.107612, 10.861914], [7.863211, 4.524337, 9.969748], [10.103406, 5.818154, 9.083145], [3.380596, 7.111214, 8.128182], [7.862308, 4.524244, 7.233087], [10.102273, 5.818808, 6.490774], [5.622871, 8.404991, 17.50682]]}, "relaxed_by_dft_angstrom": {"symbols": ["W", "W", "W", "W", "W", "W", "W", "W", "W", "W", "W", "W", "W", "W", "W", "W", "W", "W", "W", "W", "W", "W", "W", "W", "W", "W", "W", "W", "W", "W", "W", "W", "W", "W", "W", "W", "W", "W", "W", "W", "W", "W", "W", "W", "W", "W", "W", "W", "W", "W", "W", "W", "W", "W", "W", "W", "W", "W", "W", "W", "W", "W", "W", "W", "W", "W", "W", "W", "W", "W", "W", "W", "W", "W", "W", "W", "W", "W", "W", "W", "W", "W", "W", "W", "W", "W", "W", "W", "W", "W", "W", "W", "W", "W", "W", "W", "Ge"], "cell": [[8.96272, 0.0, 0.0], [4.48136, 7.761943, 0.0], [-2.24068, 1.293657, 22.683283]], "positions": [[3.457986, 1.985157, 17.504464], [5.618218, 3.233049, 18.761255], [7.857129, 4.525954, 19.521442], [3.40328, 1.955014, 20.486439], [5.61772, 3.233337, 21.392156], [7.863109, 4.529961, 22.302975], [1.130423, 0.64945, 0.541784], [3.376835, 1.946022, 1.428997], [5.618149, 3.233089, 2.375407], [1.132919, 0.648009, 3.296316], [3.376277, 1.948153, 4.020368], [5.617892, 3.233237, 5.247347], [5.620619, 3.231663, 16.243309], [3.38133, 4.524517, 15.472747], [3.405669, 1.952207, 14.516803], [5.621212, 3.231321, 13.607719], [3.374781, 4.528298, 12.71152], [3.388981, 1.942076, 11.795275], [5.621866, 3.230943, 10.868507], [1.140017, 0.643911, 9.936917], [3.383455, 1.938813, 9.076111], [5.621427, 3.231197, 8.126503], [1.139606, 0.644149, 7.215199], [3.383892, 1.935989, 6.489545], [5.618808, 5.727811, 17.504464], [7.848141, 7.120232, 18.772642], [10.099346, 8.409587, 19.521442], [5.61756, 5.790259, 20.486439], [7.870862, 7.107113, 21.40811], [10.098865, 8.402404, 22.302975], [3.376843, 4.527108, 0.52461], [5.612125, 5.817658, 1.428997], [7.858553, 7.11422, 2.410637], [3.377308, 4.526839, 3.286847], [5.61, 5.817076, 4.020368], [7.860843, 7.112898, 5.251376], [7.852998, 7.117427, 16.234633], [5.621356, 8.405866, 15.164747], [5.621186, 5.789594, 14.516803], [7.87264, 7.106087, 13.591859], [5.621437, 8.40582, 12.604908], [5.621616, 5.809112, 11.795275], [7.867974, 7.108781, 10.860781], [3.379985, 4.525294, 9.963101], [5.621678, 5.815529, 9.076111], [7.864478, 7.1108, 8.121057], [3.380789, 4.52483, 7.222962], [5.624342, 5.816563, 6.489545], [-1.182908, 1.985053, 17.504862], [1.136561, 3.220924, 18.77164], [3.378723, 4.526022, 19.520917], [-1.13049, 1.954789, 20.486844], [1.13621, 3.247885, 21.407519], [3.372126, 4.529831, 22.302746], [5.62318, 0.649544, 0.541752], [7.858315, 1.939729, 1.420891], [10.097934, 3.233563, 2.375343], [5.620967, 0.648412, 3.29659], [7.858566, 1.939584, 4.010856], [10.102515, 3.233995, 5.246154], [1.139331, 3.221478, 16.233868], [7.860412, 4.524408, 15.47243], [7.836832, 1.952132, 14.516516], [1.140011, 3.24346, 13.591701], [7.868187, 4.528167, 12.711891], [7.85428, 1.942059, 11.795097], [1.140085, 3.237276, 10.860338], [5.622143, 0.642517, 9.963665], [7.860023, 1.938743, 9.07297], [1.14124, 3.233479, 8.119361], [5.622677, 0.643842, 7.225147], [7.85983, 1.938854, 6.483389], [1.137788, 5.819827, 17.50709], [3.387891, 7.120341, 18.77164], [5.617637, 8.408013, 19.846671], [1.13641, 5.820622, 20.424627], [3.364366, 7.107165, 21.407519], [5.617768, 8.407938, 22.412034], [7.858081, 4.520505, 0.541752], [10.104383, 5.817589, 1.429406], [12.338992, 7.115188, 2.375343], [7.857954, 4.522987, 3.29659], [10.106403, 5.816424, 4.02196], [12.340908, 7.111004, 5.246154], [3.388796, 7.117665, 16.233868], [10.102326, 8.407516, 15.47243], [10.102732, 5.818543, 14.581928], [3.370098, 7.106085, 13.591701], [10.102958, 8.398903, 12.711891], [10.10292, 5.818434, 11.813255], [3.375492, 7.109113, 10.860338], [7.863647, 4.524916, 9.963665], [10.103238, 5.818251, 9.079894], [3.379358, 7.110011, 8.119361], [7.862767, 4.523791, 7.225147], [10.100671, 5.819733, 6.49147], [5.61861, 8.407452, 17.506701]]}}, {"cell": "Σ3(111) tilt boundary with one Ge", "site": "in place of one W, 0.1 Å from site 1, with like sites only 2.49 Å apart, 11 neighbours at 2.46–2.98 Å and the next at 4.21", "energy_from_the_grain_eV": -1.267, "k_mesh": [5, 5, 2], "energy_eV": -992023.8086840806, "stress_GPa": [[3.5373, 0.0029, 0.0005], [0.0029, 3.5407, -0.0003], [0.0005, -0.0003, 1.2794]], "total_site_moment_bohr_magnetons": 0.0, "start_made_by": "relaxation in the learned potential PET-OMat", "start_angstrom": {"symbols": ["W", "Ge", "W", "W", "W", "W", "W", "W", "W", "W", "W", "W", "W", "W", "W", "W", "W", "W", "W", "W", "W", "W", "W", "W", "W", "W", "W", "W", "W", "W", "W", "W", "W", "W", "W", "W", "W", "W", "W", "W", "W", "W", "W", "W", "W", "W", "W", "W", "W", "W", "W", "W", "W", "W", "W", "W", "W", "W", "W", "W", "W", "W", "W", "W", "W", "W", "W", "W", "W", "W", "W", "W", "W", "W", "W", "W", "W", "W", "W", "W", "W", "W", "W", "W", "W", "W", "W", "W", "W", "W", "W", "W", "W", "W", "W", "W"], "cell": [[8.96272, 0.0, 0.0], [4.48136, 7.761943, 0.0], [-2.24068, 1.293657, 22.683283]], "positions": [[3.361504, 1.947199, 17.465144], [5.61584, 3.248695, 18.817065], [7.876949, 4.555561, 19.461151], [3.391969, 1.966447, 20.362023], [5.614307, 3.24958, 21.35151], [7.855565, 4.54325, 22.231012], [1.134007, 0.661654, 0.461499], [3.373632, 1.952974, 1.366266], [5.614123, 3.249685, 2.315202], [1.132, 0.662812, 3.231757], [3.374096, 1.955844, 3.978911], [5.615243, 3.24904, 5.221795], [5.615536, 3.248871, 16.352146], [3.389333, 4.534169, 15.509401], [3.38303, 1.96009, 14.591624], [5.615526, 3.248877, 13.659944], [3.37744, 4.541035, 12.745408], [3.377178, 1.956184, 11.842643], [5.615777, 3.248731, 10.894928], [1.134598, 0.661312, 9.987116], [3.375403, 1.955404, 9.090014], [5.615479, 3.248904, 8.140519], [1.133995, 0.661659, 7.235439], [3.374507, 1.955528, 6.473832], [5.6158, 5.851754, 17.465144], [7.861383, 7.126859, 18.733848], [10.095974, 8.399026, 19.461151], [5.614364, 5.815746, 20.362023], [7.849122, 7.133937, 21.335462], [10.095944, 8.423701, 22.231012], [3.373841, 4.543113, 0.454492], [5.616863, 5.838365, 1.366266], [7.855318, 7.13036, 2.317784], [3.373732, 4.543176, 3.231946], [5.61461, 5.836528, 3.978911], [7.856264, 7.129814, 5.222313], [7.848144, 7.134502, 16.245378], [5.615548, 8.423491, 15.481965], [5.615399, 5.826667, 14.591624], [7.858357, 7.128606, 13.638034], [5.615851, 8.423317, 12.740135], [5.615856, 5.833687, 11.842643], [7.856794, 7.129508, 10.889914], [3.375669, 4.542058, 9.989407], [5.615643, 5.835615, 9.090014], [7.85641, 7.12973, 8.13921], [3.37444, 4.542767, 7.23522], [5.615089, 5.83633, 6.473832], [-1.092307, 1.947016, 17.465963], [1.133402, 3.256368, 18.733798], [3.352054, 4.555691, 19.46083], [-1.125645, 1.966265, 20.361956], [1.133015, 3.242886, 21.335597], [3.373553, 4.543279, 22.23123], [5.613796, 0.661608, 0.46157], [7.854995, 1.955918, 1.371168], [10.09642, 3.24973, 2.315329], [5.615451, 0.662871, 3.231797], [7.855532, 1.955608, 3.9848], [10.097322, 3.249002, 5.221902], [1.133752, 3.240185, 16.245424], [7.841714, 4.534363, 15.508411], [7.848177, 1.959854, 14.591825], [1.134323, 3.251215, 13.63811], [7.854172, 4.54109, 12.745281], [7.85469, 1.956095, 11.843049], [1.134577, 3.249095, 10.889975], [5.615662, 0.661963, 9.989413], [7.855885, 1.955403, 9.091621], [1.134273, 3.249137, 8.139405], [5.614892, 0.661671, 7.235498], [7.855543, 1.955602, 6.477539], [1.134082, 5.836239, 17.469838], [3.367976, 7.126763, 18.733798], [5.614413, 8.424147, 19.462064], [1.132921, 5.836909, 20.383361], [3.379458, 7.133839, 21.335597], [5.614474, 8.424112, 22.215992], [7.8553, 4.544008, 0.46157], [10.093118, 5.838366, 1.366168], [12.336593, 7.129824, 2.315329], [7.855035, 4.541943, 3.231797], [10.096409, 5.836467, 3.978825], [12.337675, 7.129407, 5.221902], [3.382165, 7.134552, 16.245424], [10.096715, 8.440139, 15.508411], [10.097277, 5.835965, 14.5946], [3.3729, 7.128542, 13.63811], [10.097118, 8.425988, 12.745281], [10.097326, 5.835935, 11.841569], [3.374862, 7.129382, 10.889975], [7.855927, 4.542215, 9.989413], [10.097046, 5.836098, 9.090066], [3.374675, 7.129624, 8.139405], [7.855793, 4.543026, 7.235498], [10.09632, 5.836517, 6.473669]]}, "relaxed_by_dft_angstrom": {"symbols": ["W", "Ge", "W", "W", "W", "W", "W", "W", "W", "W", "W", "W", "W", "W", "W", "W", "W", "W", "W", "W", "W", "W", "W", "W", "W", "W", "W", "W", "W", "W", "W", "W", "W", "W", "W", "W", "W", "W", "W", "W", "W", "W", "W", "W", "W", "W", "W", "W", "W", "W", "W", "W", "W", "W", "W", "W", "W", "W", "W", "W", "W", "W", "W", "W", "W", "W", "W", "W", "W", "W", "W", "W", "W", "W", "W", "W", "W", "W", "W", "W", "W", "W", "W", "W", "W", "W", "W", "W", "W", "W", "W", "W", "W", "W", "W", "W"], "cell": [[8.96272, 0.0, 0.0], [4.48136, 7.761943, 0.0], [-2.24068, 1.293657, 22.683283]], "positions": [[3.374183, 1.955566, 17.459709], [5.614244, 3.249616, 18.836287], [7.878519, 4.55642, 19.474655], [3.389625, 1.964726, 20.350331], [5.614719, 3.249342, 21.37254], [7.856311, 4.543661, 22.236673], [1.133649, 0.66186, 0.462194], [3.374004, 1.95257, 1.364627], [5.613641, 3.249964, 2.317953], [1.13205, 0.662783, 3.221589], [3.374022, 1.954139, 3.976821], [5.61479, 3.249301, 5.228736], [5.615539, 3.248868, 16.378525], [3.376343, 4.541669, 15.506463], [3.383546, 1.960099, 14.594144], [5.615586, 3.248841, 13.658924], [3.379875, 4.53963, 12.743823], [3.377984, 1.956919, 11.843674], [5.61517, 3.249081, 10.897841], [1.134491, 0.661374, 9.986752], [3.375204, 1.955437, 9.08974], [5.615821, 3.248705, 8.141113], [1.134507, 0.661365, 7.235794], [3.374972, 1.954912, 6.471906], [5.614894, 5.836591, 17.459709], [7.874128, 7.1195, 18.726085], [10.096016, 8.397238, 19.474655], [5.614682, 5.818637, 20.350331], [7.843915, 7.136943, 21.332686], [10.095961, 8.42285, 22.236673], [3.373999, 4.543022, 0.457238], [5.617399, 5.838244, 1.364627], [7.855223, 7.130415, 2.310783], [3.374096, 4.542966, 3.228115], [5.616049, 5.837443, 3.976821], [7.855848, 7.130054, 5.227044], [7.848623, 7.134226, 16.2408], [5.615501, 8.423519, 15.479151], [5.615649, 5.826215, 14.594144], [7.85764, 7.12902, 13.635866], [5.615511, 8.423513, 12.743046], [5.615623, 5.832622, 11.843674], [7.856943, 7.129422, 10.891176], [3.374973, 4.54246, 9.988684], [5.615516, 5.835771, 9.08974], [7.855917, 7.130014, 8.138816], [3.375291, 4.542276, 7.235228], [5.615855, 5.836235, 6.471906], [-1.106598, 1.955267, 17.459321], [1.133364, 3.271254, 18.726279], [3.350628, 4.556515, 19.475197], [-1.122877, 1.964666, 20.350227], [1.13331, 3.236221, 21.332698], [3.373037, 4.543577, 22.2366], [5.614394, 0.661964, 0.462327], [7.855499, 1.955627, 1.372394], [10.096977, 3.249808, 2.317681], [5.616107, 0.66296, 3.221792], [7.855392, 1.955689, 3.985963], [10.096641, 3.249286, 5.227811], [1.134319, 3.23999, 16.241005], [7.854689, 4.541707, 15.506622], [7.847581, 1.960198, 14.594256], [1.134103, 3.250518, 13.635812], [7.851218, 4.539573, 12.743609], [7.853141, 1.956988, 11.843996], [1.134505, 3.249878, 10.891147], [5.615332, 0.661446, 9.988792], [7.855958, 1.955362, 9.093537], [1.134041, 3.248326, 8.139858], [5.615275, 0.6617, 7.235269], [7.856133, 1.955261, 6.477797], [1.133805, 5.836398, 17.49682], [3.355065, 7.119353, 18.726279], [5.614637, 8.424018, 19.430504], [1.133178, 5.83676, 20.404861], [3.385378, 7.136916, 21.332698], [5.614764, 8.423944, 22.204282], [7.855291, 4.543312, 0.462327], [10.093396, 5.838205, 1.364762], [12.336804, 7.129302, 2.317681], [7.855286, 4.541331, 3.221792], [10.094707, 5.837449, 3.97653], [12.337088, 7.129854, 5.227811], [3.382618, 7.134158, 16.241005], [10.096843, 8.425232, 15.506622], [10.096734, 5.836278, 14.582459], [3.373392, 7.129081, 13.635812], [10.096955, 8.429304, 12.743609], [10.096841, 5.836216, 11.842925], [3.374148, 7.129053, 10.891147], [7.856209, 4.542759, 9.988792], [10.097035, 5.836104, 9.089724], [3.375259, 7.130231, 8.139858], [7.855961, 4.542681, 7.235269], [10.096664, 5.836318, 6.471863]]}}, {"cell": "clean Σ5(310) tilt boundary", "k_mesh": [4, 3, 2], "energy_eV": -1122879.6833611936, "stress_GPa": [[5.3505, -0.0, -0.0], [-0.0, 3.3657, -0.0], [-0.0, -0.0, 0.2856]], "total_site_moment_bohr_magnetons": 0.0, "start_made_by": "relaxation in the learned potential PET-OMat", "start_angstrom": {"symbols": ["W", "W", "W", "W", "W", "W", "W", "W", "W", "W", "W", "W", "W", "W", "W", "W", "W", "W", "W", "W", "W", "W", "W", "W", "W", "W", "W", "W", "W", "W", "W", "W", "W", "W", "W", "W", "W", "W", "W", "W", "W", "W", "W", "W", "W", "W", "W", "W", "W", "W", "W", "W", "W", "W", "W", "W", "W", "W", "W", "W", "W", "W", "W", "W", "W", "W", "W", "W", "W", "W", "W", "W", "W", "W", "W", "W", "W", "W", "W", "W", "W", "W", "W", "W", "W", "W", "W", "W", "W", "W", "W", "W", "W", "W", "W", "W", "W", "W", "W", "W", "W", "W", "W", "W", "W", "W", "W", "W"], "cell": [[9.5064, 0.0, 0.0], [0.0, 10.020625, -0.0], [0.0, 0.0, 18.675206]], "positions": [[2.373036, 4.049415, 14.532093], [3.667235, 2.016267, 15.774028], [3.725442, 5.015273, 16.673245], [2.123932, 3.023642, 17.701114], [0.545757, 0.999343, 0.038928], [3.714557, 4.023416, 1.012449], [2.123932, 1.999118, 2.02547], [2.141042, 5.017799, 3.053339], [3.667235, 3.006492, 3.952556], [1.078836, 2.016267, 13.290159], [2.605029, 0.00496, 12.390942], [2.622139, 3.023642, 11.363073], [1.031514, 0.999343, 10.350052], [8.953514, 9.033728, 9.376531], [2.622139, 1.999118, 8.363511], [1.020629, 0.007487, 7.335642], [1.078836, 3.006492, 6.436425], [2.373036, 0.973344, 5.19449], [3.957436, 9.059728, 14.532093], [5.251635, 7.02658, 15.774028], [5.309842, 0.00496, 16.673245], [3.708332, 8.033954, 17.701114], [2.130157, 6.009656, 0.038928], [5.298957, 9.033728, 1.012449], [3.708332, 7.00943, 2.02547], [3.725442, 0.007487, 3.053339], [5.251635, 8.016805, 3.952556], [2.663236, 7.02658, 13.290159], [4.189429, 5.015273, 12.390942], [4.206539, 8.033954, 11.363073], [2.615914, 6.009656, 10.350052], [1.031514, 4.023416, 9.376531], [4.206539, 7.00943, 8.363511], [2.605029, 5.017799, 7.335642], [2.663236, 8.016805, 6.436425], [3.957436, 5.983657, 5.19449], [5.541836, 4.049415, 14.532093], [6.836035, 2.016267, 15.774028], [6.894242, 5.015273, 16.673245], [5.292732, 3.023642, 17.701114], [3.714557, 0.999343, 0.038928], [6.883357, 4.023416, 1.012449], [5.292732, 1.999118, 2.02547], [5.309842, 5.017799, 3.053339], [6.836035, 3.006492, 3.952556], [4.247636, 2.016267, 13.290159], [5.773829, 0.00496, 12.390942], [5.790939, 3.023642, 11.363073], [4.200314, 0.999343, 10.350052], [2.615914, 9.033728, 9.376531], [5.790939, 1.999118, 8.363511], [4.189429, 0.007487, 7.335642], [4.247636, 3.006492, 6.436425], [5.541836, 0.973344, 5.19449], [7.126236, 9.059728, 14.532093], [8.420435, 7.02658, 15.774028], [8.478642, 0.00496, 16.673245], [6.877132, 8.033954, 17.701114], [5.298957, 6.009656, 0.038928], [8.467757, 9.033728, 1.012449], [6.877132, 7.00943, 2.02547], [6.894242, 0.007487, 3.053339], [8.420435, 8.016805, 3.952556], [5.832036, 7.02658, 13.290159], [7.358229, 5.015273, 12.390942], [7.375339, 8.033954, 11.363073], [5.784714, 6.009656, 10.350052], [4.200314, 4.023416, 9.376531], [7.375339, 7.00943, 8.363511], [5.773829, 5.017799, 7.335642], [5.832036, 8.016805, 6.436425], [7.126236, 5.983657, 5.19449], [8.710636, 4.049415, 14.532093], [0.498435, 2.016267, 15.774028], [0.556642, 5.015273, 16.673245], [8.461532, 3.023642, 17.701114], [6.883357, 0.999343, 0.038928], [0.545757, 4.023416, 1.012449], [8.461532, 1.999118, 2.02547], [8.478642, 5.017799, 3.053339], [0.498435, 3.006492, 3.952556], [7.416436, 2.016267, 13.290159], [8.942629, 0.00496, 12.390942], [8.959739, 3.023642, 11.363073], [7.369114, 0.999343, 10.350052], [5.784714, 9.033728, 9.376531], [8.959739, 1.999118, 8.363511], [7.358229, 0.007487, 7.335642], [7.416436, 3.006492, 6.436425], [8.710636, 0.973344, 5.19449], [0.788636, 9.059728, 14.532093], [2.082835, 7.02658, 15.774028], [2.141042, 0.00496, 16.673245], [0.539532, 8.033954, 17.701114], [8.467757, 6.009656, 0.038928], [2.130157, 9.033728, 1.012449], [0.539532, 7.00943, 2.02547], [0.556642, 0.007487, 3.053339], [2.082835, 8.016805, 3.952556], [9.000836, 7.02658, 13.290159], [1.020629, 5.015273, 12.390942], [1.037739, 8.033954, 11.363073], [8.953514, 6.009656, 10.350052], [7.369114, 4.023416, 9.376531], [1.037739, 7.00943, 8.363511], [8.942629, 5.017799, 7.335642], [9.000836, 8.016805, 6.436425], [0.788636, 5.983657, 5.19449]]}, "relaxed_by_dft_angstrom": {"symbols": ["W", "W", "W", "W", "W", "W", "W", "W", "W", "W", "W", "W", "W", "W", "W", "W", "W", "W", "W", "W", "W", "W", "W", "W", "W", "W", "W", "W", "W", "W", "W", "W", "W", "W", "W", "W", "W", "W", "W", "W", "W", "W", "W", "W", "W", "W", "W", "W", "W", "W", "W", "W", "W", "W", "W", "W", "W", "W", "W", "W", "W", "W", "W", "W", "W", "W", "W", "W", "W", "W", "W", "W", "W", "W", "W", "W", "W", "W", "W", "W", "W", "W", "W", "W", "W", "W", "W", "W", "W", "W", "W", "W", "W", "W", "W", "W", "W", "W", "W", "W", "W", "W", "W", "W", "W", "W", "W", "W"], "cell": [[9.5064, 0.0, 0.0], [0.0, 10.020625, 0.0], [0.0, 0.0, 18.675206]], "positions": [[2.373036, 4.037517, 14.532093], [3.594431, 2.003115, 15.765223], [3.662428, 5.007804, 16.67887], [2.076861, 3.022158, 17.704202], [0.490946, 1.002311, 0.036377], [3.659746, 4.020448, 1.015001], [2.076861, 2.000601, 2.022382], [2.078028, 5.025268, 3.047714], [3.594431, 3.019645, 3.961361], [1.15164, 2.003115, 13.298964], [2.668043, -0.002508, 12.385317], [2.66921, 3.022158, 11.359985], [1.086325, 1.002311, 10.352604], [9.008325, 9.030761, 9.37398], [2.66921, 2.000601, 8.366599], [1.083643, 0.014955, 7.341267], [1.15164, 3.019645, 6.42762], [2.373036, 0.985242, 5.19449], [3.957436, 9.047829, 14.532093], [5.178831, 7.013427, 15.765223], [5.246828, -0.002508, 16.67887], [3.661261, 8.032471, 17.704202], [2.075346, 6.012623, 0.036377], [5.244146, 9.030761, 1.015001], [3.661261, 7.010914, 2.022382], [3.662428, 0.014955, 3.047714], [5.178831, 8.029957, 3.961361], [2.73604, 7.013427, 13.298964], [4.252443, 5.007804, 12.385317], [4.25361, 8.032471, 11.359985], [2.670725, 6.012623, 10.352604], [1.086325, 4.020448, 9.37398], [4.25361, 7.010914, 8.366599], [2.668043, 5.025268, 7.341267], [2.73604, 8.029957, 6.42762], [3.957436, 5.995555, 5.19449], [5.541836, 4.037517, 14.532093], [6.763231, 2.003115, 15.765223], [6.831228, 5.007804, 16.67887], [5.245661, 3.022158, 17.704202], [3.659746, 1.002311, 0.036377], [6.828546, 4.020448, 1.015001], [5.245661, 2.000601, 2.022382], [5.246828, 5.025268, 3.047714], [6.763231, 3.019645, 3.961361], [4.32044, 2.003115, 13.298964], [5.836843, -0.002508, 12.385317], [5.83801, 3.022158, 11.359985], [4.255125, 1.002311, 10.352604], [2.670725, 9.030761, 9.37398], [5.83801, 2.000601, 8.366599], [4.252443, 0.014955, 7.341267], [4.32044, 3.019645, 6.42762], [5.541836, 0.985242, 5.19449], [7.126236, 9.047829, 14.532093], [8.347631, 7.013427, 15.765223], [8.415628, -0.002508, 16.67887], [6.830061, 8.032471, 17.704202], [5.244146, 6.012623, 0.036377], [8.412946, 9.030761, 1.015001], [6.830061, 7.010914, 2.022382], [6.831228, 0.014955, 3.047714], [8.347631, 8.029957, 3.961361], [5.90484, 7.013427, 13.298964], [7.421243, 5.007804, 12.385317], [7.42241, 8.032471, 11.359985], [5.839525, 6.012623, 10.352604], [4.255125, 4.020448, 9.37398], [7.42241, 7.010914, 8.366599], [5.836843, 5.025268, 7.341267], [5.90484, 8.029957, 6.42762], [7.126236, 5.995555, 5.19449], [8.710636, 4.037517, 14.532093], [0.425631, 2.003115, 15.765223], [0.493628, 5.007804, 16.67887], [8.414461, 3.022158, 17.704202], [6.828546, 1.002311, 0.036377], [0.490946, 4.020448, 1.015001], [8.414461, 2.000601, 2.022382], [8.415628, 5.025268, 3.047714], [0.425631, 3.019645, 3.961361], [7.48924, 2.003115, 13.298964], [9.005643, -0.002508, 12.385317], [9.00681, 3.022158, 11.359985], [7.423925, 1.002311, 10.352604], [5.839525, 9.030761, 9.37398], [9.00681, 2.000601, 8.366599], [7.421243, 0.014955, 7.341267], [7.48924, 3.019645, 6.42762], [8.710636, 0.985242, 5.19449], [0.788636, 9.047829, 14.532093], [2.010031, 7.013427, 15.765223], [2.078028, -0.002508, 16.67887], [0.492461, 8.032471, 17.704202], [8.412946, 6.012623, 0.036377], [2.075346, 9.030761, 1.015001], [0.492461, 7.010914, 2.022382], [0.493628, 0.014955, 3.047714], [2.010031, 8.029957, 3.961361], [9.07364, 7.013427, 13.298964], [1.083643, 5.007804, 12.385317], [1.08481, 8.032471, 11.359985], [9.008325, 6.012623, 10.352604], [7.423925, 4.020448, 9.37398], [1.08481, 7.010914, 8.366599], [9.005643, 5.025268, 7.341267], [9.07364, 8.029957, 6.42762], [0.788636, 5.995555, 5.19449]]}}, {"cell": "Σ5(310) tilt boundary with one Ge", "site": "in place of one W, 0.2 Å from site 1, with like sites only 2.57 Å apart, 10 neighbours at 2.55–3.04 Å and the next at 3.34", "energy_from_the_grain_eV": -1.134, "k_mesh": [4, 3, 2], "energy_eV": -1116785.3320553736, "stress_GPa": [[5.4152, -0.0904, -0.3701], [-0.0904, 3.6222, -0.126], [-0.3701, -0.126, 0.722]], "total_site_moment_bohr_magnetons": 0.0, "start_made_by": "relaxation in the learned potential PET-OMat", "start_angstrom": {"symbols": ["W", "W", "W", "W", "W", "W", "W", "W", "W", "W", "W", "W", "W", "W", "W", "W", "W", "W", "W", "W", "W", "W", "W", "W", "W", "W", "W", "W", "W", "W", "W", "W", "W", "W", "W", "W", "W", "W", "W", "W", "W", "W", "W", "W", "W", "W", "W", "W", "W", "W", "W", "W", "W", "W", "W", "W", "W", "W", "W", "W", "W", "W", "W", "W", "W", "W", "W", "W", "W", "W", "W", "W", "W", "W", "W", "W", "W", "W", "W", "W", "W", "W", "W", "W", "W", "W", "W", "W", "W", "W", "W", "Ge", "W", "W", "W", "W", "W", "W", "W", "W", "W", "W", "W", "W", "W", "W", "W", "W"], "cell": [[9.5064, 0.0, 0.0], [0.0, 10.020625, 0.0], [0.0, 0.0, 18.675206]], "positions": [[2.367964, 3.972361, 14.544376], [3.627213, 1.994843, 15.77861], [3.688319, 5.004797, 16.669352], [2.09634, 3.027241, 17.699035], [0.511664, 1.012115, 0.036357], [3.679302, 4.027795, 1.015249], [2.092634, 2.009448, 2.024413], [2.091281, 5.037343, 3.031843], [3.605255, 3.02908, 3.964073], [1.127504, 1.98915, 13.297856], [2.645964, -0.007167, 12.38979], [2.648361, 3.019853, 11.363563], [1.068263, 0.992385, 10.358634], [8.991904, 9.025954, 9.381369], [2.653819, 1.996313, 8.373301], [1.072887, 0.011149, 7.346053], [1.137751, 3.018416, 6.435457], [2.37565, 0.99198, 5.201379], [3.979537, 9.105517, 14.520969], [5.200859, 7.034219, 15.7915], [5.274534, 0.006638, 16.698503], [3.71066, 8.056935, 17.755717], [2.099179, 6.030173, 0.01042], [5.270203, 9.041631, 1.030516], [3.679607, 7.015973, 2.034443], [3.675875, 0.02304, 3.055348], [5.193199, 8.034979, 3.96463], [2.673733, 6.992194, 13.343553], [4.216494, 5.015794, 12.407479], [4.216145, 8.018792, 11.391143], [2.648992, 6.007911, 10.368573], [1.068048, 4.01656, 9.382919], [4.236469, 7.009398, 8.379621], [2.655268, 5.023231, 7.348101], [2.724866, 8.027442, 6.435421], [3.960036, 5.998022, 5.201797], [5.538958, 4.040965, 14.536439], [6.786913, 2.009052, 15.774345], [6.846445, 5.01694, 16.675502], [5.268303, 3.035562, 17.707912], [3.679562, 1.018356, 0.045704], [6.850666, 4.028706, 1.012792], [5.262709, 2.009405, 2.02666], [5.260431, 5.03209, 3.051546], [6.778149, 3.029079, 3.96274], [4.294503, 1.999416, 13.302009], [5.812697, -0.003987, 12.392888], [5.816351, 3.019958, 11.366141], [4.236668, 0.99449, 10.359677], [2.65346, 9.022724, 9.385994], [5.82206, 1.9986, 8.37343], [4.240709, 0.012376, 7.34714], [4.306223, 3.020381, 6.43605], [5.544833, 0.99401, 5.201552], [7.122539, 9.066663, 14.530349], [8.345286, 7.019607, 15.760021], [8.439339, -0.001494, 16.682738], [6.858936, 8.038975, 17.713213], [5.263965, 6.017577, 0.042279], [8.434531, 9.038095, 1.017779], [6.850071, 7.016408, 2.022022], [6.848186, 0.023532, 3.061476], [8.363832, 8.033349, 3.960938], [5.878478, 7.013914, 13.310449], [7.391493, 5.00386, 12.3931], [7.395708, 8.030941, 11.361997], [5.814863, 6.010303, 10.364565], [4.235825, 4.018467, 9.384638], [7.405532, 7.008315, 8.37321], [5.823914, 5.024659, 7.348284], [5.892249, 8.028466, 6.435929], [7.129139, 5.998743, 5.19876], [8.712517, 4.045407, 14.539066], [0.442016, 1.995036, 15.766857], [0.523251, 5.02248, 16.666078], [8.441109, 3.038344, 17.698873], [6.851962, 1.005413, 0.043599], [0.511096, 4.028304, 1.01196], [8.432993, 2.008799, 2.022266], [8.431494, 5.032479, 3.047189], [0.439774, 3.027805, 3.962441], [7.469638, 2.002, 13.301137], [8.987419, -0.011615, 12.396474], [8.985196, 3.015186, 11.363746], [7.404818, 0.998791, 10.355631], [5.819935, 9.027628, 9.380925], [8.991229, 1.997184, 8.372326], [7.409848, 0.011758, 7.346253], [7.474985, 3.019352, 6.435231], [8.713917, 0.991612, 5.198365], [0.801029, 9.02841, 14.515938], [2.130974, 7.102811, 15.832376], [2.105843, -0.011906, 16.670955], [0.517525, 8.036295, 17.692593], [8.441021, 6.020722, 0.02918], [2.091596, 9.0386, 1.018343], [0.509429, 7.019033, 2.022114], [0.508417, 0.022783, 3.050605], [2.021905, 8.033497, 3.963752], [9.017832, 7.011082, 13.282778], [1.056946, 5.001458, 12.404149], [1.069804, 8.016981, 11.375345], [8.987585, 6.006698, 10.356399], [7.404346, 4.0184, 9.381015], [1.0694, 7.006795, 8.374782], [8.992882, 5.023177, 7.345801], [9.062574, 8.02722, 6.433156], [0.792282, 5.994432, 5.198668]]}, "relaxed_by_dft_angstrom": {"symbols": ["W", "W", "W", "W", "W", "W", "W", "W", "W", "W", "W", "W", "W", "W", "W", "W", "W", "W", "W", "W", "W", "W", "W", "W", "W", "W", "W", "W", "W", "W", "W", "W", "W", "W", "W", "W", "W", "W", "W", "W", "W", "W", "W", "W", "W", "W", "W", "W", "W", "W", "W", "W", "W", "W", "W", "W", "W", "W", "W", "W", "W", "W", "W", "W", "W", "W", "W", "W", "W", "W", "W", "W", "W", "W", "W", "W", "W", "W", "W", "W", "W", "W", "W", "W", "W", "W", "W", "W", "W", "W", "W", "Ge", "W", "W", "W", "W", "W", "W", "W", "W", "W", "W", "W", "W", "W", "W", "W", "W"], "cell": [[9.5064, 0.0, 0.0], [0.0, 10.020625, 0.0], [0.0, 0.0, 18.675206]], "positions": [[2.365652, 3.995786, 14.547992], [3.612215, 1.997472, 15.773772], [3.686761, 5.010212, 16.678957], [2.086771, 3.021789, 17.693737], [0.50719, 1.009081, 0.033714], [3.670235, 4.027273, 1.015455], [2.083927, 2.008715, 2.02249], [2.084036, 5.038172, 3.025711], [3.591244, 3.028589, 3.96489], [1.142932, 1.998586, 13.303253], [2.651486, -0.00421, 12.38755], [2.657913, 3.02178, 11.36866], [1.07429, 0.995988, 10.35926], [8.999075, 9.028463, 9.382397], [2.66107, 1.997733, 8.375065], [1.077949, 0.014214, 7.347858], [1.144094, 3.019809, 6.436567], [2.371723, 0.989293, 5.200988], [3.991899, 9.099059, 14.507297], [5.197084, 7.041498, 15.7946], [5.270461, 0.009016, 16.697247], [3.703735, 8.060953, 17.756911], [2.089083, 6.027603, 0.002171], [5.26464, 9.04246, 1.035809], [3.670655, 7.01435, 2.033098], [3.670316, 0.024457, 3.054282], [5.180476, 8.033989, 3.96696], [2.673689, 6.989449, 13.346821], [4.218577, 5.015175, 12.415025], [4.224537, 8.022158, 11.389592], [2.656499, 6.010445, 10.372588], [1.076519, 4.018227, 9.382546], [4.244823, 7.012243, 8.380466], [2.660299, 5.025319, 7.351352], [2.730612, 8.028822, 6.435804], [3.956797, 5.995546, 5.198686], [5.539147, 4.027301, 14.535796], [6.77434, 2.003945, 15.772924], [6.837184, 5.016273, 16.676291], [5.258914, 3.032504, 17.705582], [3.672164, 1.016336, 0.041419], [6.841837, 4.026251, 1.011687], [5.254653, 2.009262, 2.026685], [5.253894, 5.029718, 3.053161], [6.77099, 3.029174, 3.961486], [4.311648, 2.000666, 13.304479], [5.822987, -0.004213, 12.391452], [5.824861, 3.021296, 11.367899], [4.242362, 0.996905, 10.3604], [2.658656, 9.025657, 9.38609], [5.82904, 2.00036, 8.372645], [4.247528, 0.015224, 7.346401], [4.310364, 3.023322, 6.434707], [5.540242, 0.998286, 5.202115], [7.128217, 9.068695, 14.527526], [8.331133, 7.01711, 15.761199], [8.432707, -0.002229, 16.68169], [6.85173, 8.038107, 17.712529], [5.261995, 6.016029, 0.047728], [8.425316, 9.038843, 1.020212], [6.84221, 7.015743, 2.024479], [6.843989, 0.021959, 3.063762], [8.359721, 8.029185, 3.960903], [5.889069, 7.013083, 13.311413], [7.394472, 5.002829, 12.391979], [7.40206, 8.032963, 11.364964], [5.821118, 6.012134, 10.363789], [4.242759, 4.021824, 9.386389], [7.413411, 7.011692, 8.37117], [5.827224, 5.026159, 7.347911], [5.901472, 8.028487, 6.43421], [7.127504, 5.99525, 5.199088], [8.718078, 4.044824, 14.534572], [0.433039, 1.995736, 15.767476], [0.514613, 5.020936, 16.663199], [8.430838, 3.036395, 17.698089], [6.846219, 1.003852, 0.04443], [0.503935, 4.027129, 1.011911], [8.426669, 2.007536, 2.022757], [8.424013, 5.029794, 3.045034], [0.432894, 3.027913, 3.965249], [7.487025, 2.002783, 13.301933], [8.999453, -0.0081, 12.404024], [8.99607, 3.017944, 11.364652], [7.411469, 0.999872, 10.354553], [5.828517, 9.03102, 9.381001], [8.998553, 1.999279, 8.373212], [7.417239, 0.01498, 7.346068], [7.478152, 3.019156, 6.435768], [8.710099, 0.992909, 5.195568], [0.802604, 8.99311, 14.514116], [2.158952, 7.088478, 15.843926], [2.102958, -0.020681, 16.667193], [0.508373, 8.03271, 17.690018], [8.429654, 6.017048, 0.028003], [2.083713, 9.041571, 1.020903], [0.502359, 7.016834, 2.022744], [0.503003, 0.021788, 3.050065], [2.018493, 8.033098, 3.966549], [9.013169, 7.009903, 13.282706], [1.049656, 5.001001, 12.400714], [1.075121, 8.021972, 11.373307], [8.992769, 6.007976, 10.353619], [7.411138, 4.022098, 9.38062], [1.076831, 7.007526, 8.373984], [8.99758, 5.025033, 7.342765], [9.073423, 8.030462, 6.430623], [0.791042, 5.992932, 5.194914]]}}, {"cell": "Σ5(310) tilt boundary with one Ge", "site": "in place of one W, 0.2 Å from site 2, 14 neighbours at 2.62–3.47 Å and the next at 4.09", "energy_from_the_grain_eV": -0.705, "k_mesh": [4, 3, 2], "energy_eV": -1116784.9048312209, "stress_GPa": [[5.5129, 0.0143, -0.5312], [0.0143, 3.4956, 0.0239], [-0.5312, 0.0239, 0.2673]], "total_site_moment_bohr_magnetons": 0.0, "start_made_by": "relaxation in the learned potential PET-OMat", "start_angstrom": {"symbols": ["W", "W", "W", "W", "W", "W", "W", "W", "W", "W", "W", "W", "W", "W", "W", "W", "W", "W", "W", "W", "W", "W", "W", "W", "W", "W", "W", "W", "W", "W", "W", "W", "W", "W", "W", "W", "W", "W", "W", "W", "W", "W", "W", "W", "W", "W", "W", "W", "W", "W", "W", "W", "W", "W", "W", "W", "W", "W", "W", "W", "W", "W", "W", "W", "W", "W", "W", "W", "W", "W", "W", "Ge", "W", "W", "W", "W", "W", "W", "W", "W", "W", "W", "W", "W", "W", "W", "W", "W", "W", "W", "W", "W", "W", "W", "W", "W", "W", "W", "W", "W", "W", "W", "W", "W", "W", "W", "W", "W"], "cell": [[9.5064, 0.0, 0.0], [0.0, 10.020625, 0.0], [0.0, 0.0, 18.675206]], "positions": [[2.373804, 4.043461, 14.538601], [3.575465, 2.007859, 15.766648], [3.639839, 5.011671, 16.681947], [2.050687, 3.025283, 17.706695], [0.462084, 1.007676, 0.048857], [3.626978, 4.023103, 1.018469], [2.041024, 2.007878, 2.033928], [2.03377, 5.032612, 3.049971], [3.563586, 3.02794, 3.968191], [1.172351, 2.004635, 13.308125], [2.690519, 0.001319, 12.386983], [2.698045, 3.023332, 11.369067], [1.119898, 1.006334, 10.358498], [9.046848, 9.038379, 9.39008], [2.706378, 2.005455, 8.366583], [1.115211, 0.015038, 7.347674], [1.183432, 3.024977, 6.431514], [2.375382, 0.990119, 5.200437], [3.957665, 9.058033, 14.537195], [5.157282, 7.020486, 15.762779], [5.226843, 0.003741, 16.683445], [3.631438, 8.039953, 17.704035], [2.039724, 6.019248, 0.044331], [5.207059, 9.041302, 1.009656], [3.61345, 7.018166, 2.015991], [3.631479, 0.018628, 3.052644], [5.119809, 8.046944, 3.954532], [2.760406, 7.01703, 13.307526], [4.274137, 5.010454, 12.389163], [4.28347, 8.036035, 11.361976], [2.708757, 6.016787, 10.355668], [1.122225, 4.020091, 9.383379], [4.307745, 7.015485, 8.357049], [2.713159, 5.029292, 7.350708], [2.780317, 8.028982, 6.425939], [3.954493, 6.001577, 5.177995], [5.541907, 4.041646, 14.536875], [6.746471, 2.0081, 15.767896], [6.811779, 5.012951, 16.680941], [5.221283, 3.025961, 17.708578], [3.628011, 1.008985, 0.041622], [6.800329, 4.028228, 1.013726], [5.216861, 1.99865, 2.028575], [5.179062, 5.03081, 2.999156], [6.716204, 3.034096, 3.965888], [4.340539, 2.004201, 13.304634], [5.857271, 0.001244, 12.384527], [5.864286, 3.024622, 11.362267], [4.285771, 1.005112, 10.351083], [2.709806, 9.032421, 9.372538], [5.873292, 2.000568, 8.362012], [4.290175, 0.010159, 7.330677], [4.36424, 3.039371, 6.424599], [5.544666, 0.990834, 5.20212], [7.126853, 9.058577, 14.538511], [8.32812, 7.021226, 15.767714], [8.396336, 0.002457, 16.690348], [6.804318, 8.038935, 17.707569], [5.207461, 6.019211, 0.019118], [8.381266, 9.034194, 1.031991], [6.770191, 7.027336, 1.996211], [6.804706, 0.015806, 3.058579], [8.238225, 7.982717, 4.002487], [5.925825, 7.018303, 13.30665], [7.441799, 5.011824, 12.39441], [7.450434, 8.036849, 11.367644], [5.869725, 6.015167, 10.364435], [4.286764, 4.020842, 9.376688], [7.482698, 7.024595, 8.404322], [5.896729, 5.04112, 7.361638], [6.01495, 7.977412, 6.393287], [7.162752, 5.816551, 5.220001], [8.71188, 4.041516, 14.540354], [0.407175, 2.007309, 15.769988], [0.47326, 5.011476, 16.685914], [8.390483, 3.026639, 17.713516], [6.80219, 1.008163, 0.042362], [0.461633, 4.023297, 1.02255], [8.380209, 2.003594, 2.038332], [8.357075, 5.044683, 3.035535], [0.382892, 3.042032, 3.97427], [7.507454, 2.004841, 13.306765], [9.026831, 0.002477, 12.391504], [9.033641, 3.023904, 11.36765], [7.451982, 1.005501, 10.357893], [5.872695, 9.031771, 9.367538], [9.037281, 1.995612, 8.372765], [7.449034, 0.011433, 7.341799], [7.537831, 3.029001, 6.435206], [8.712701, 0.99095, 5.19972], [0.789669, 9.057915, 14.539819], [1.987255, 7.019782, 15.766819], [2.056845, 0.002483, 16.687922], [0.465043, 8.038007, 17.713351], [8.384516, 6.017836, 0.03567], [2.038289, 9.034849, 1.027021], [0.439934, 7.018366, 2.042638], [0.456732, 0.013506, 3.068975], [1.965361, 8.0318, 3.973272], [9.096744, 7.01753, 13.311629], [1.107594, 5.010647, 12.393583], [1.117103, 8.037924, 11.371182], [9.046779, 6.016502, 10.381476], [7.453205, 4.02529, 9.387047], [1.133716, 7.015913, 8.38442], [9.076676, 5.025363, 7.405703], [9.131179, 8.04411, 6.44495], [0.795207, 6.000063, 5.223381]]}, "relaxed_by_dft_angstrom": {"symbols": ["W", "W", "W", "W", "W", "W", "W", "W", "W", "W", "W", "W", "W", "W", "W", "W", "W", "W", "W", "W", "W", "W", "W", "W", "W", "W", "W", "W", "W", "W", "W", "W", "W", "W", "W", "W", "W", "W", "W", "W", "W", "W", "W", "W", "W", "W", "W", "W", "W", "W", "W", "W", "W", "W", "W", "W", "W", "W", "W", "W", "W", "W", "W", "W", "W", "W", "W", "W", "W", "W", "W", "Ge", "W", "W", "W", "W", "W", "W", "W", "W", "W", "W", "W", "W", "W", "W", "W", "W", "W", "W", "W", "W", "W", "W", "W", "W", "W", "W", "W", "W", "W", "W", "W", "W", "W", "W", "W", "W"], "cell": [[9.5064, 0.0, 0.0], [0.0, 10.020625, 0.0], [0.0, 0.0, 18.675206]], "positions": [[2.374128, 4.0468, 14.53762], [3.577982, 2.006448, 15.766876], [3.642155, 5.01005, 16.686009], [2.052361, 3.024558, 17.708818], [0.46595, 1.004732, 0.047378], [3.63482, 4.025886, 1.024135], [2.047106, 2.008436, 2.035174], [2.045806, 5.033493, 3.055273], [3.577783, 3.023992, 3.974818], [1.170098, 2.005367, 13.308869], [2.690006, 0.00025, 12.385274], [2.695467, 3.022976, 11.366835], [1.114084, 1.008259, 10.354796], [9.041179, 9.043131, 9.386992], [2.700663, 2.00665, 8.364638], [1.104689, 0.01518, 7.345929], [1.170362, 3.022503, 6.424594], [2.374116, 0.987205, 5.199694], [3.958304, 9.056195, 14.535454], [5.159114, 7.020098, 15.764221], [5.228195, 0.002205, 16.686719], [3.633863, 8.038673, 17.705655], [2.044191, 6.018355, 0.04112], [5.211859, 9.044981, 1.01217], [3.614644, 7.02196, 2.014615], [3.642054, 0.016827, 3.052963], [5.117618, 8.043112, 3.959044], [2.757942, 7.018149, 13.308116], [4.272067, 5.010125, 12.389744], [4.279913, 8.034398, 11.361778], [2.703589, 6.017117, 10.359327], [1.114742, 4.023144, 9.379006], [4.30277, 7.009758, 8.355238], [2.700209, 5.032195, 7.345101], [2.780078, 8.036138, 6.426905], [3.937465, 6.010433, 5.174423], [5.542681, 4.040776, 14.535647], [6.747777, 2.005712, 15.767832], [6.813852, 5.012003, 16.679904], [5.22356, 3.024654, 17.708907], [3.633329, 1.010031, 0.04498], [6.807284, 4.026662, 1.012701], [5.224388, 2.00162, 2.031622], [5.196829, 5.038639, 3.012054], [6.733478, 3.032022, 3.966758], [4.33832, 2.004498, 13.306021], [5.856419, -0.000106, 12.381667], [5.86214, 3.02423, 11.365039], [4.281424, 1.003137, 10.352038], [2.705385, 9.033467, 9.371707], [5.865735, 2.005424, 8.363045], [4.286086, 0.013106, 7.332556], [4.350974, 3.042216, 6.427527], [5.534939, 1.001966, 5.196314], [7.126909, 9.057993, 14.537091], [8.327704, 7.020303, 15.768009], [8.397413, 0.001453, 16.692643], [6.806324, 8.037702, 17.708721], [5.212683, 6.019549, 0.022803], [8.383981, 9.034051, 1.03372], [6.768989, 7.026684, 2.00428], [6.816469, 0.009351, 3.065605], [8.251519, 7.967416, 4.008193], [5.926327, 7.01958, 13.307031], [7.439727, 5.010754, 12.395229], [7.447234, 8.036047, 11.36554], [5.865297, 6.014198, 10.364312], [4.277565, 4.01824, 9.382554], [7.483624, 7.024189, 8.39597], [5.888675, 5.038303, 7.36411], [6.0007, 7.959297, 6.38689], [7.190548, 5.82876, 5.238368], [8.711326, 4.040444, 14.53952], [0.410017, 2.005673, 15.769718], [0.475332, 5.011341, 16.685292], [8.391375, 3.026021, 17.710213], [6.806208, 1.008413, 0.045001], [0.469817, 4.019996, 1.016622], [8.38788, 2.007485, 2.036045], [8.362661, 5.039955, 3.032326], [0.397462, 3.041848, 3.970611], [7.506309, 2.004572, 13.307609], [9.025474, 0.000762, 12.388201], [9.030255, 3.022794, 11.367023], [7.44732, 1.006553, 10.354438], [5.869272, 9.032089, 9.364402], [9.030092, 1.999595, 8.369198], [7.436267, 0.006801, 7.332648], [7.521708, 3.026768, 6.435042], [8.719374, 1.00235, 5.20359], [0.789301, 9.055912, 14.539334], [1.989841, 7.018816, 15.767279], [2.057422, 0.001515, 16.689748], [0.467432, 8.03568, 17.712887], [8.388213, 6.015941, 0.035113], [2.041616, 9.034701, 1.02774], [0.443867, 7.011662, 2.044113], [0.460504, 0.014558, 3.065438], [1.964966, 8.037605, 3.972867], [9.094803, 7.019363, 13.311151], [1.105141, 5.008862, 12.38967], [1.113349, 8.037372, 11.369348], [9.041447, 6.017528, 10.377831], [7.445522, 4.024242, 9.38802], [1.132387, 7.02082, 8.386307], [9.059383, 5.033884, 7.393606], [9.131769, 8.040353, 6.442325], [0.805186, 6.006489, 5.225129]]}}, {"cell": "Σ5(310) tilt boundary with one Ge", "site": "interstitial, 8 neighbours at 2.42–2.57 Å and the next at 3.20", "energy_from_the_grain_eV": -0.616, "k_mesh": [4, 3, 2], "energy_eV": -1127182.0147099567, "stress_GPa": [[3.1092, 0.0, 0.9465], [0.0, 1.6294, 0.0], [0.9465, 0.0, -2.5078]], "total_site_moment_bohr_magnetons": 0.0, "start_made_by": "relaxation in the learned potential PET-OMat", "start_angstrom": {"symbols": ["W", "W", "W", "W", "W", "W", "W", "W", "W", "W", "W", "W", "W", "W", "W", "W", "W", "W", "W", "W", "W", "W", "W", "W", "W", "W", "W", "W", "W", "W", "W", "W", "W", "W", "W", "W", "W", "W", "W", "W", "W", "W", "W", "W", "W", "W", "W", "W", "W", "W", "W", "W", "W", "W", "W", "W", "W", "W", "W", "W", "W", "W", "W", "W", "W", "W", "W", "W", "W", "W", "W", "W", "W", "W", "W", "W", "W", "W", "W", "W", "W", "W", "W", "W", "W", "W", "W", "W", "W", "W", "W", "W", "W", "W", "W", "W", "W", "W", "W", "W", "W", "W", "W", "W", "W", "W", "W", "W", "Ge"], "cell": [[9.5064, 0.0, 0.0], [0.0, 10.020625, 0.0], [0.0, 0.0, 18.675206]], "positions": [[2.37464, 4.035303, 14.537162], [3.633493, 2.006203, 15.769671], [3.702364, 5.00822, 16.663526], [2.12173, 3.025702, 17.695266], [0.541839, 1.013929, 0.005379], [3.716442, 4.023146, 0.99354], [2.145177, 2.015657, 2.00058], [2.130443, 5.027227, 3.018771], [3.680235, 3.063674, 3.933013], [1.118664, 2.007349, 13.308364], [2.632137, 0.000942, 12.407076], [2.627824, 3.026884, 11.377973], [1.038149, 1.013929, 10.394529], [8.942461, 9.033472, 9.428864], [2.621846, 2.017393, 8.395307], [1.027874, 0.05242, 7.505944], [1.081983, 3.042745, 6.452913], [2.458473, 1.110274, 5.205756], [3.959582, 9.046492, 14.537278], [5.218537, 7.015252, 15.769289], [5.28697, 0.001319, 16.666922], [3.711079, 8.037403, 17.684466], [2.126306, 6.008957, 0.009059], [5.307471, 9.038514, 0.994939], [3.763751, 6.99046, 1.947575], [3.744198, 0.037193, 3.026908], [5.259001, 8.035558, 3.947008], [2.701404, 7.01604, 13.305224], [4.214143, 5.007431, 12.408165], [4.20978, 8.036736, 11.382648], [2.623891, 6.012167, 10.377824], [1.037744, 4.023327, 9.399552], [4.196526, 7.009811, 8.402225], [2.618476, 5.030811, 7.354997], [2.69291, 7.991647, 6.458938], [3.978894, 5.994321, 5.196619], [5.543194, 4.032951, 14.537556], [6.801364, 2.005615, 15.77175], [6.872246, 5.007431, 16.666948], [5.292231, 3.025161, 17.696632], [3.714541, 1.008093, 0.021898], [6.883634, 4.024153, 1.005135], [5.309181, 2.011302, 2.009197], [5.309764, 5.031527, 3.03396], [6.819958, 3.03595, 3.960984], [4.285025, 2.005615, 13.303364], [5.799419, 0.001319, 12.40819], [5.794157, 3.025161, 11.378481], [4.205921, 1.00748, 10.372557], [2.624865, 9.032025, 9.409894], [5.777207, 2.011302, 8.390709], [4.194773, 0.016811, 7.356495], [4.266431, 3.03595, 6.438924], [5.543194, 0.974683, 5.199953], [7.126806, 9.046492, 14.537835], [8.384985, 7.01604, 15.76989], [8.454252, 0.000942, 16.668036], [6.876608, 8.036736, 17.692464], [5.305951, 6.005881, 0.00929], [8.461522, 9.032025, 0.990013], [6.889861, 7.009811, 1.997682], [6.891615, 0.016811, 3.043412], [8.393479, 7.991647, 3.94097], [5.867852, 7.015252, 13.305824], [7.384025, 5.00822, 12.411586], [7.375309, 8.037403, 11.390646], [5.780437, 6.005881, 10.390618], [4.202754, 4.024153, 9.394773], [7.322637, 6.99046, 8.452332], [5.776625, 5.031527, 7.365947], [5.827387, 8.035558, 6.4529], [7.107495, 5.994321, 5.203287], [8.711749, 4.035303, 14.53795], [0.461324, 2.007349, 15.766749], [0.531128, 5.008662, 16.667012], [8.458564, 3.026884, 17.69714], [6.880467, 1.00748, 0.02735], [0.542244, 4.023327, 1.000356], [8.464541, 2.017393, 2.0046], [8.467913, 5.030811, 3.044909], [0.498005, 3.042745, 3.946994], [7.452895, 2.006203, 13.305442], [8.967983, 0.001701, 12.412716], [8.964657, 3.025702, 11.379847], [7.371846, 1.008093, 10.37801], [5.778916, 9.038514, 9.404968], [8.94121, 2.015657, 8.399326], [7.342191, 0.037193, 7.372999], [7.406153, 3.063674, 6.466895], [8.627916, 1.110274, 5.19415], [0.789994, 9.044463, 14.537556], [2.047025, 7.014178, 15.766629], [2.118406, 0.001701, 16.662397], [0.537831, 8.03678, 17.691542], [8.462497, 6.012167, 0.022084], [2.143926, 9.033472, 0.971044], [0.552045, 7.006225, 1.984824], [0.552115, 0.05242, 2.893963], [2.240073, 7.933008, 3.814126], [9.039364, 7.014178, 13.308484], [1.048861, 5.008662, 12.408101], [1.042157, 8.03678, 11.383571], [8.960082, 6.008957, 10.390849], [7.369946, 4.023146, 9.406367], [1.027943, 7.006225, 8.415082], [8.955946, 5.027227, 7.381135], [8.846316, 7.933008, 6.585781], [0.789994, 5.988811, 5.199953], [0.789994, 9.208459, 5.199953]]}, "relaxed_by_dft_angstrom": {"symbols": ["W", "W", "W", "W", "W", "W", "W", "W", "W", "W", "W", "W", "W", "W", "W", "W", "W", "W", "W", "W", "W", "W", "W", "W", "W", "W", "W", "W", "W", "W", "W", "W", "W", "W", "W", "W", "W", "W", "W", "W", "W", "W", "W", "W", "W", "W", "W", "W", "W", "W", "W", "W", "W", "W", "W", "W", "W", "W", "W", "W", "W", "W", "W", "W", "W", "W", "W", "W", "W", "W", "W", "W", "W", "W", "W", "W", "W", "W", "W", "W", "W", "W", "W", "W", "W", "W", "W", "W", "W", "W", "W", "W", "W", "W", "W", "W", "W", "W", "W", "W", "W", "W", "W", "W", "W", "W", "W", "W", "Ge"], "cell": [[9.5064, 0.0, 0.0], [0.0, 10.020625, 0.0], [0.0, 0.0, 18.675206]], "positions": [[2.372474, 4.038348, 14.539405], [3.615843, 2.007105, 15.765498], [3.689982, 5.007517, 16.662499], [2.106651, 3.025525, 17.693927], [0.52864, 1.012596, 0.008787], [3.701938, 4.025348, 0.992377], [2.127838, 2.018206, 2.005307], [2.111199, 5.021608, 3.021932], [3.660805, 3.06047, 3.933048], [1.136203, 2.006854, 13.308429], [2.644158, 0.000546, 12.407058], [2.643586, 3.027128, 11.379925], [1.051348, 1.012596, 10.39112], [8.953886, 9.03234, 9.433273], [2.638793, 2.021066, 8.392925], [1.027762, 0.052743, 7.502403], [1.110231, 3.03978, 6.450669], [2.473378, 1.088549, 5.208558], [3.960043, 9.052635, 14.53818], [5.19913, 7.01813, 15.764357], [5.274833, 0.002393, 16.667941], [3.696117, 8.038547, 17.682014], [2.112777, 6.006642, 0.008625], [5.297478, 9.038821, 0.993104], [3.752683, 6.984005, 1.94002], [3.736709, 0.036827, 3.018042], [5.243986, 8.023546, 3.945655], [2.719031, 7.016083, 13.309382], [4.22689, 5.007954, 12.407628], [4.22462, 8.038143, 11.3856], [2.637262, 6.012986, 10.377552], [1.053124, 4.024085, 9.400596], [4.206696, 7.013182, 8.397288], [2.633185, 5.034722, 7.350776], [2.675507, 8.006196, 6.451479], [3.978381, 5.991195, 5.198313], [5.543194, 4.034083, 14.537556], [6.785609, 2.007026, 15.770842], [6.859498, 5.007954, 16.667485], [5.278285, 3.025266, 17.694138], [3.699632, 1.00998, 0.019833], [6.870132, 4.023997, 1.005658], [5.291516, 2.012778, 2.012455], [5.296058, 5.029844, 3.03611], [6.803286, 3.034895, 3.962057], [4.300779, 2.007026, 13.304271], [5.811556, 0.002393, 12.407172], [5.808103, 3.025266, 11.380975], [4.21822, 1.007729, 10.372389], [2.634305, 9.034772, 9.409085], [5.794872, 2.012778, 8.387452], [4.201103, 0.01672, 7.356489], [4.283102, 3.034895, 6.43785], [5.543194, 0.961255, 5.199953], [7.126345, 9.052635, 14.536933], [8.367357, 7.016083, 15.765731], [8.44223, 0.000546, 16.668055], [6.861769, 8.038143, 17.689513], [5.293816, 6.008412, 0.008597], [8.452083, 9.034772, 0.990822], [6.879692, 7.013182, 2.002619], [6.885285, 0.01672, 3.043418], [8.410881, 8.006196, 3.948428], [5.887258, 7.01813, 13.310756], [7.396406, 5.007517, 12.412614], [7.390271, 8.038547, 11.393099], [5.792572, 6.008412, 10.39131], [4.216256, 4.023997, 9.394249], [7.333706, 6.984005, 8.459887], [5.79033, 5.029844, 7.363796], [5.842403, 8.023546, 6.454252], [7.108008, 5.991195, 5.201594], [8.713914, 4.038348, 14.535708], [0.443786, 2.006854, 15.766684], [0.517717, 5.008502, 16.668474], [8.442802, 3.027128, 17.695188], [6.868168, 1.007729, 0.027518], [0.526864, 4.024085, 0.999311], [8.447595, 2.021066, 2.006982], [8.453203, 5.034722, 3.049131], [0.469757, 3.03978, 3.949238], [7.470545, 2.007105, 13.309615], [8.980081, 0.002524, 12.416781], [8.979737, 3.025525, 11.381186], [7.386756, 1.00998, 10.380074], [5.78891, 9.038821, 9.406803], [8.95855, 2.018206, 8.3946], [7.349679, 0.036827, 7.381865], [7.425583, 3.06047, 6.466859], [8.61301, 1.088549, 5.191349], [0.789994, 9.042438, 14.537556], [2.030596, 7.013414, 15.76556], [2.106307, 0.002524, 16.658332], [0.522609, 8.038453, 17.687576], [8.449126, 6.012986, 0.022355], [2.132503, 9.03234, 0.966634], [0.539714, 7.008963, 1.981346], [0.552226, 0.052743, 2.897504], [2.26131, 7.91674, 3.791586], [9.055793, 7.013414, 13.309553], [1.062271, 5.008502, 12.406639], [1.057379, 8.038453, 11.387537], [8.973611, 6.006642, 10.391282], [7.38445, 4.025348, 9.40753], [1.040274, 7.008963, 8.418561], [8.975189, 5.021608, 7.377974], [8.825078, 7.91674, 6.608321], [0.789994, 6.023413, 5.199953], [0.789994, 9.22157, 5.199953]]}}, {"cell": "clean Σ5(210) tilt boundary", "k_mesh": [4, 5, 2], "energy_eV": -873348.3189772194, "stress_GPa": [[3.3706, -0.0, -0.0], [-0.0, 5.5311, -0.2072], [-0.0, -0.2072, -0.4242]], "total_site_moment_bohr_magnetons": 0.0, "start_made_by": "relaxation in the learned potential PET-OMat", "start_angstrom": {"symbols": ["W", "W", "W", "W", "W", "W", "W", "W", "W", "W", "W", "W", "W", "W", "W", "W", "W", "W", "W", "W", "W", "W", "W", "W", "W", "W", "W", "W", "W", "W", "W", "W", "W", "W", "W", "W", "W", "W", "W", "W", "W", "W", "W", "W", "W", "W", "W", "W", "W", "W", "W", "W", "W", "W", "W", "W", "W", "W", "W", "W", "W", "W", "W", "W", "W", "W", "W", "W", "W", "W", "W", "W", "W", "W", "W", "W", "W", "W", "W", "W", "W", "W", "W", "W"], "cell": [[9.5064, 0.0, 0.0], [0.0, 7.085652, -0.0], [0.0, 3.306638, 20.520443]], "positions": [[3.970209, 3.600212, 15.519647], [0.779628, 8.123897, 16.835357], [2.358479, 5.814654, 17.08991], [0.761426, 3.705088, 18.057112], [2.355851, 8.637612, 18.879548], [0.770476, 6.485884, 19.421484], [2.352271, 4.395196, 20.117152], [0.767871, 5.997324, 0.43363], [2.354876, 3.906635, 1.129298], [0.771451, 1.754907, 1.671234], [2.345826, 6.687431, 2.49367], [0.774079, 4.577866, 3.460872], [2.364028, 2.268622, 3.715425], [8.723409, 6.792307, 5.031135], [2.373225, 8.440734, 14.781387], [0.788469, 6.260238, 14.281491], [2.377151, 4.167662, 13.43645], [0.790632, 9.103131, 12.713477], [2.374877, 6.957608, 12.073892], [0.790309, 4.85036, 11.343354], [2.374733, 2.725587, 10.60598], [0.790333, 7.666932, 9.944802], [2.374709, 5.542159, 9.207428], [0.790477, 3.434911, 8.47689], [2.375032, 1.289388, 7.837305], [0.792751, 6.224857, 7.114332], [2.372869, 4.132281, 6.269291], [0.788825, 1.951785, 5.769395], [7.139009, 3.600212, 15.519647], [3.948428, 8.123897, 16.835357], [5.527279, 5.814654, 17.08991], [3.930226, 3.705088, 18.057112], [5.524651, 8.637612, 18.879548], [3.939276, 6.485884, 19.421484], [5.521071, 4.395196, 20.117152], [3.936671, 5.997324, 0.43363], [5.523676, 3.906635, 1.129298], [3.940251, 1.754907, 1.671234], [5.514626, 6.687431, 2.49367], [3.942879, 4.577866, 3.460872], [5.532828, 2.268622, 3.715425], [2.385809, 6.792307, 5.031135], [5.542025, 8.440734, 14.781387], [3.957269, 6.260238, 14.281491], [5.545951, 4.167662, 13.43645], [3.959432, 9.103131, 12.713477], [5.543677, 6.957608, 12.073892], [3.959109, 4.85036, 11.343354], [5.543533, 2.725587, 10.60598], [3.959133, 7.666932, 9.944802], [5.543509, 5.542159, 9.207428], [3.959277, 3.434911, 8.47689], [5.543832, 1.289388, 7.837305], [3.961551, 6.224857, 7.114332], [5.541669, 4.132281, 6.269291], [3.957625, 1.951785, 5.769395], [0.801409, 3.600212, 15.519647], [7.117228, 8.123897, 16.835357], [8.696079, 5.814654, 17.08991], [7.099026, 3.705088, 18.057112], [8.693451, 8.637612, 18.879548], [7.108076, 6.485884, 19.421484], [8.689871, 4.395196, 20.117152], [7.105471, 5.997324, 0.43363], [8.692476, 3.906635, 1.129298], [7.109051, 1.754907, 1.671234], [8.683426, 6.687431, 2.49367], [7.111679, 4.577866, 3.460872], [8.701628, 2.268622, 3.715425], [5.554609, 6.792307, 5.031135], [8.710825, 8.440734, 14.781387], [7.126069, 6.260238, 14.281491], [8.714751, 4.167662, 13.43645], [7.128232, 9.103131, 12.713477], [8.712477, 6.957608, 12.073892], [7.127909, 4.85036, 11.343354], [8.712333, 2.725587, 10.60598], [7.127933, 7.666932, 9.944802], [8.712309, 5.542159, 9.207428], [7.128077, 3.434911, 8.47689], [8.712632, 1.289388, 7.837305], [7.130351, 6.224857, 7.114332], [8.710469, 4.132281, 6.269291], [7.126425, 1.951785, 5.769395]]}, "relaxed_by_dft_angstrom": {"symbols": ["W", "W", "W", "W", "W", "W", "W", "W", "W", "W", "W", "W", "W", "W", "W", "W", "W", "W", "W", "W", "W", "W", "W", "W", "W", "W", "W", "W", "W", "W", "W", "W", "W", "W", "W", "W", "W", "W", "W", "W", "W", "W", "W", "W", "W", "W", "W", "W", "W", "W", "W", "W", "W", "W", "W", "W", "W", "W", "W", "W", "W", "W", "W", "W", "W", "W", "W", "W", "W", "W", "W", "W", "W", "W", "W", "W", "W", "W", "W", "W", "W", "W", "W", "W"], "cell": [[9.5064, 0.0, 0.0], [0.0, 7.085652, 0.0], [0.0, 3.306638, 20.520443]], "positions": [[3.996915, 3.588903, 15.539296], [0.775267, 8.171619, 16.817255], [2.34788, 5.810677, 17.122332], [0.736823, 3.701571, 18.064305], [2.341086, 8.6205, 18.886133], [0.757346, 6.487982, 19.422564], [2.335511, 4.38627, 20.125752], [0.751111, 6.006249, 0.42503], [2.341746, 3.904537, 1.128218], [0.756686, 1.772019, 1.664649], [2.321223, 6.690948, 2.486477], [0.76348, 4.581842, 3.42845], [2.359667, 2.2209, 3.733527], [8.750115, 6.803617, 5.011486], [2.380183, 8.383916, 14.762069], [0.794782, 6.221426, 14.262288], [2.389247, 4.145923, 13.441897], [0.799712, 9.100869, 12.711982], [2.382005, 6.95183, 12.055969], [0.797826, 4.84338, 11.342468], [2.383155, 2.723658, 10.603787], [0.798755, 7.668861, 9.946995], [2.382226, 5.549139, 9.208314], [0.797605, 3.440689, 8.494813], [2.384112, 1.29165, 7.8388], [0.804847, 6.246596, 7.108885], [2.379182, 4.171093, 6.288494], [0.795783, 2.008603, 5.788713], [7.165715, 3.588903, 15.539296], [3.944067, 8.171619, 16.817255], [5.51668, 5.810677, 17.122332], [3.905623, 3.701571, 18.064305], [5.509886, 8.6205, 18.886133], [3.926146, 6.487982, 19.422564], [5.504311, 4.38627, 20.125752], [3.919911, 6.006249, 0.42503], [5.510546, 3.904537, 1.128218], [3.925486, 1.772019, 1.664649], [5.490023, 6.690948, 2.486477], [3.93228, 4.581842, 3.42845], [5.528467, 2.2209, 3.733527], [2.412515, 6.803617, 5.011486], [5.548983, 8.383916, 14.762069], [3.963582, 6.221426, 14.262288], [5.558047, 4.145923, 13.441897], [3.968512, 9.100869, 12.711982], [5.550805, 6.95183, 12.055969], [3.966626, 4.84338, 11.342468], [5.551955, 2.723658, 10.603787], [3.967555, 7.668861, 9.946995], [5.551026, 5.549139, 9.208314], [3.966405, 3.440689, 8.494813], [5.552912, 1.29165, 7.8388], [3.973647, 6.246596, 7.108885], [5.547982, 4.171093, 6.288494], [3.964583, 2.008603, 5.788713], [0.828115, 3.588903, 15.539296], [7.112867, 8.171619, 16.817255], [8.68548, 5.810677, 17.122332], [7.074423, 3.701571, 18.064305], [8.678686, 8.6205, 18.886133], [7.094946, 6.487982, 19.422564], [8.673111, 4.38627, 20.125752], [7.088711, 6.006249, 0.42503], [8.679346, 3.904537, 1.128218], [7.094286, 1.772019, 1.664649], [8.658823, 6.690948, 2.486477], [7.10108, 4.581842, 3.42845], [8.697267, 2.2209, 3.733527], [5.581315, 6.803617, 5.011486], [8.717783, 8.383916, 14.762069], [7.132382, 6.221426, 14.262288], [8.726847, 4.145923, 13.441897], [7.137312, 9.100869, 12.711982], [8.719605, 6.95183, 12.055969], [7.135426, 4.84338, 11.342468], [8.720755, 2.723658, 10.603787], [7.136355, 7.668861, 9.946995], [8.719826, 5.549139, 9.208314], [7.135205, 3.440689, 8.494813], [8.721712, 1.29165, 7.8388], [7.142447, 6.246596, 7.108885], [8.716782, 4.171093, 6.288494], [7.133383, 2.008603, 5.788713]]}}, {"cell": "Σ5(210) tilt boundary with one Ge", "site": "interstitial, 10 neighbours at 2.48–3.10 Å and the next at 3.98", "energy_from_the_grain_eV": -1.839, "k_mesh": [4, 5, 2], "energy_eV": -877651.8749443972, "stress_GPa": [[0.0755, -0.0053, -0.2584], [-0.0053, 3.425, -0.909], [-0.2584, -0.909, -3.4155]], "total_site_moment_bohr_magnetons": 0.0, "start_made_by": "relaxation in the learned potential PET-OMat", "start_angstrom": {"symbols": ["W", "W", "W", "W", "W", "W", "W", "W", "W", "W", "W", "W", "W", "W", "W", "W", "W", "W", "W", "W", "W", "W", "W", "W", "W", "W", "W", "W", "W", "W", "W", "W", "W", "W", "W", "W", "W", "W", "W", "W", "W", "W", "W", "W", "W", "W", "W", "W", "W", "W", "W", "W", "W", "W", "W", "W", "W", "W", "W", "W", "W", "W", "W", "W", "W", "W", "W", "W", "W", "W", "W", "W", "W", "W", "W", "W", "W", "W", "W", "W", "W", "W", "W", "W", "Ge"], "cell": [[9.5064, 0.0, 0.0], [0.0, 7.085652, 0.0], [0.0, 3.306638, 20.520443]], "positions": [[4.597239, 3.708455, 15.609948], [0.759044, 8.112565, 16.82561], [2.357672, 5.857081, 17.16116], [0.720317, 3.760977, 18.227523], [2.353497, 8.670475, 18.921068], [0.772283, 6.558064, 19.478509], [2.351486, 4.457002, 20.206035], [0.764122, 6.071692, 0.467595], [2.35513, 3.979407, 1.170326], [0.766249, 1.845278, 1.716641], [2.343612, 6.76402, 2.506116], [0.773942, 4.654095, 3.480984], [2.363926, 2.291044, 3.762674], [8.739849, 6.836567, 5.018966], [2.375283, 8.272808, 14.681058], [0.793008, 6.14367, 14.230903], [2.380427, 4.080085, 13.553254], [0.787926, 9.068194, 12.702003], [2.375448, 6.900698, 12.029875], [0.815108, 4.804385, 11.318841], [2.376744, 2.685166, 10.608873], [0.795898, 7.632161, 9.930997], [2.375835, 5.515089, 9.190099], [0.795538, 3.410785, 8.486299], [2.377405, 1.266167, 7.836558], [0.798986, 6.2185, 7.089086], [2.37463, 4.159291, 6.29571], [0.79282, 1.997248, 5.793532], [7.148264, 3.6415, 15.534663], [3.968807, 8.112565, 16.82561], [5.557379, 5.869046, 17.204816], [3.966906, 3.760977, 18.227523], [5.527925, 8.687606, 18.912301], [3.937976, 6.558064, 19.478509], [5.535862, 4.468505, 20.19788], [3.938849, 6.071692, 0.467595], [5.524398, 3.980973, 1.171492], [3.940744, 1.845278, 1.716641], [5.51592, 6.765477, 2.50354], [3.941401, 4.654095, 3.480984], [5.532144, 2.293835, 3.76275], [2.395064, 6.834993, 5.022601], [5.568321, 8.308572, 14.718648], [3.956251, 6.14367, 14.230903], [5.581223, 4.083477, 13.282334], [3.966883, 9.068194, 12.702003], [5.5388, 6.902926, 12.017813], [3.936561, 4.804385, 11.318841], [5.539556, 2.676538, 10.557122], [3.957589, 7.632161, 9.930997], [5.536304, 5.518318, 9.176352], [3.955357, 3.410785, 8.486299], [5.544612, 1.260959, 7.8237], [3.961867, 6.2185, 7.089086], [5.540791, 4.158967, 6.291955], [3.957745, 1.997248, 5.793532], [0.192888, 3.708455, 15.609948], [7.117126, 8.273211, 16.81583], [8.664364, 5.869046, 17.204816], [7.096812, 3.747134, 18.099868], [8.685468, 8.687606, 18.912301], [7.10833, 6.569042, 19.469435], [8.673509, 4.468505, 20.19788], [7.104686, 6.077057, 0.456211], [8.692261, 3.980973, 1.171492], [7.106697, 1.850115, 1.716415], [8.677703, 6.765477, 2.50354], [7.110872, 4.65829, 3.481359], [8.702107, 2.293835, 3.76275], [5.556678, 6.836567, 5.018966], [8.688644, 8.308572, 14.718648], [7.12783, 6.150723, 14.23394], [8.68603, 4.083477, 13.282334], [7.130605, 9.043159, 12.662915], [8.718495, 6.902926, 12.017813], [7.129035, 4.811903, 11.25867], [8.720331, 2.676538, 10.557122], [7.129944, 7.631205, 9.913522], [8.721765, 5.518318, 9.176352], [7.128648, 3.409544, 8.472714], [8.716597, 1.260959, 7.8237], [7.133627, 6.215786, 7.078601], [8.714868, 4.158967, 6.291955], [7.128483, 1.994063, 5.790438], [2.368297, 3.047532, 16.459971]]}, "relaxed_by_dft_angstrom": {"symbols": ["W", "W", "W", "W", "W", "W", "W", "W", "W", "W", "W", "W", "W", "W", "W", "W", "W", "W", "W", "W", "W", "W", "W", "W", "W", "W", "W", "W", "W", "W", "W", "W", "W", "W", "W", "W", "W", "W", "W", "W", "W", "W", "W", "W", "W", "W", "W", "W", "W", "W", "W", "W", "W", "W", "W", "W", "W", "W", "W", "W", "W", "W", "W", "W", "W", "W", "W", "W", "W", "W", "W", "W", "W", "W", "W", "W", "W", "W", "W", "W", "W", "W", "W", "W", "Ge"], "cell": [[9.5064, 0.0, 0.0], [0.0, 7.085652, 0.0], [0.0, 3.306638, 20.520443]], "positions": [[4.578244, 3.717998, 15.590303], [0.757172, 8.053876, 16.830995], [2.35854, 5.880035, 17.156303], [0.730674, 3.756233, 18.215414], [2.357287, 8.671492, 18.903794], [0.77193, 6.542554, 19.488042], [2.353666, 4.45221, 20.18355], [0.761387, 6.059101, 0.466324], [2.353535, 3.963057, 1.159654], [0.764734, 1.82289, 1.714118], [2.331348, 6.742456, 2.505616], [0.773598, 4.625225, 3.473285], [2.364878, 2.270932, 3.758432], [8.757375, 6.838447, 5.022246], [2.369411, 8.300372, 14.707384], [0.787222, 6.166229, 14.247633], [2.372112, 4.105952, 13.56275], [0.782287, 9.0793, 12.711246], [2.374656, 6.914044, 12.04192], [0.814826, 4.821318, 11.320399], [2.376511, 2.702516, 10.61219], [0.795642, 7.649371, 9.935139], [2.377335, 5.532921, 9.195578], [0.797782, 3.427151, 8.482498], [2.381453, 1.283789, 7.840513], [0.805834, 6.235642, 7.097057], [2.378818, 4.168217, 6.291635], [0.799711, 2.004735, 5.79634], [7.124855, 3.622429, 15.495698], [3.968507, 8.050449, 16.832067], [5.557015, 5.856573, 17.210815], [3.98625, 3.757071, 18.221002], [5.526987, 8.681381, 18.907328], [3.939742, 6.54276, 19.48945], [5.537458, 4.457305, 20.196388], [3.939115, 6.059102, 0.468243], [5.522762, 3.966191, 1.168719], [3.9392, 1.822226, 1.714942], [5.509173, 6.736338, 2.516931], [3.942913, 4.625211, 3.472398], [5.533247, 2.272518, 3.757615], [2.413635, 6.831633, 5.019259], [5.560872, 8.359839, 14.727127], [3.95656, 6.16369, 14.249149], [5.56761, 4.105709, 13.268866], [3.963064, 9.079158, 12.711258], [5.538892, 6.918095, 12.02489], [3.937155, 4.821373, 11.320868], [5.540343, 2.687891, 10.559107], [3.959474, 7.649459, 9.935605], [5.537318, 5.533318, 9.180511], [3.959225, 3.427212, 8.483032], [5.54747, 1.275378, 7.826979], [3.968099, 6.236001, 7.100029], [5.54277, 4.165543, 6.291286], [3.961901, 2.006453, 5.796972], [0.164827, 3.729509, 15.582656], [7.115604, 8.218757, 16.822227], [8.666835, 5.857175, 17.210433], [7.106505, 3.719834, 18.076156], [8.693212, 8.682779, 18.907264], [7.109572, 6.552965, 19.471011], [8.67746, 4.45722, 20.192707], [7.10375, 6.059705, 0.454211], [8.691424, 3.966487, 1.167778], [7.10603, 1.827514, 1.713329], [8.664052, 6.737452, 2.513198], [7.111305, 4.62385, 3.46883], [8.704543, 2.27307, 3.757296], [5.561376, 6.839084, 5.025189], [8.683498, 8.363284, 14.728373], [7.125132, 6.169885, 14.244462], [8.683578, 4.106054, 13.265047], [7.125577, 9.047318, 12.664092], [8.716274, 6.918658, 12.02513], [7.12843, 4.822176, 11.261704], [8.719357, 2.687895, 10.558626], [7.131008, 7.641997, 9.912606], [8.724088, 5.533426, 9.180361], [7.131892, 3.425012, 8.468901], [8.722055, 1.275118, 7.826508], [7.140644, 6.228842, 7.079967], [8.7219, 4.1651, 6.29102], [7.133876, 2.003136, 5.794267], [2.366237, 3.01759, 16.465996]]}}, {"cell": "Σ5(210) tilt boundary with one Ge", "site": "in place of one W, 0.1 Å from site 1, 12 neighbours at 2.60–3.47 Å and the next at 3.98", "energy_from_the_grain_eV": -1.676, "k_mesh": [4, 5, 2], "energy_eV": -867254.5113415206, "stress_GPa": [[3.5224, 0.039, -0.3759], [0.039, 5.4857, -0.7476], [-0.3759, -0.7476, -0.2343]], "total_site_moment_bohr_magnetons": 0.0, "start_made_by": "relaxation in the learned potential PET-OMat", "start_angstrom": {"symbols": ["W", "W", "W", "W", "W", "W", "W", "W", "W", "W", "W", "W", "W", "W", "W", "W", "W", "W", "W", "W", "W", "W", "W", "W", "W", "W", "W", "W", "Ge", "W", "W", "W", "W", "W", "W", "W", "W", "W", "W", "W", "W", "W", "W", "W", "W", "W", "W", "W", "W", "W", "W", "W", "W", "W", "W", "W", "W", "W", "W", "W", "W", "W", "W", "W", "W", "W", "W", "W", "W", "W", "W", "W", "W", "W", "W", "W", "W", "W", "W", "W", "W", "W", "W", "W"], "cell": [[9.5064, 0.0, 0.0], [0.0, 7.085652, 0.0], [0.0, 3.306638, 20.520443]], "positions": [[3.887954, 3.571516, 15.535404], [0.76891, 8.181407, 16.816934], [2.358793, 5.811965, 17.122237], [0.754283, 3.720159, 18.068456], [2.354618, 8.637922, 18.881072], [0.768639, 6.504466, 19.418289], [2.352607, 4.404293, 20.128143], [0.767599, 6.021598, 0.422472], [2.356251, 3.919613, 1.128632], [0.772478, 1.788225, 1.66967], [2.344733, 6.705799, 2.487096], [0.774673, 4.59799, 3.429029], [2.365047, 2.234588, 3.73792], [8.728355, 6.806483, 5.016946], [2.376404, 8.349061, 14.759743], [0.777569, 6.208572, 14.279977], [2.381548, 4.131288, 13.427481], [0.793203, 9.08696, 12.710537], [2.376569, 6.934208, 12.062635], [0.790836, 4.831519, 11.351461], [2.377865, 2.709047, 10.610459], [0.79373, 7.655381, 9.950577], [2.376956, 5.538338, 9.212428], [0.791927, 3.43234, 8.502852], [2.378526, 1.283676, 7.844371], [0.796377, 6.239763, 7.113813], [2.375751, 4.1682, 6.296933], [0.791345, 2.00466, 5.794199], [7.149385, 3.586683, 15.581605], [3.961183, 8.181407, 16.816934], [5.522337, 5.849828, 17.135174], [3.935183, 3.720159, 18.068456], [5.523988, 8.640525, 18.883308], [3.943863, 6.504466, 19.418289], [5.527155, 4.400665, 20.130149], [3.937615, 6.021598, 0.422472], [5.524551, 3.918381, 1.129062], [3.936757, 1.788225, 1.66967], [5.511165, 6.706489, 2.487358], [3.942913, 4.59799, 3.429029], [5.532124, 2.234748, 3.739542], [2.396185, 6.808652, 5.015393], [5.544332, 8.383346, 14.749843], [3.973933, 6.208572, 14.279977], [5.554368, 4.127047, 13.484515], [3.963848, 9.08696, 12.710537], [5.545257, 6.930056, 12.063689], [3.963076, 4.831519, 11.351461], [5.544808, 2.713096, 10.612484], [3.962, 7.655381, 9.950577], [5.547724, 5.537999, 9.220366], [3.961211, 3.43234, 8.502852], [5.547669, 1.283596, 7.846179], [3.966718, 6.239763, 7.113813], [5.545073, 4.168812, 6.299491], [3.961463, 2.00466, 5.794199], [0.904416, 3.571516, 15.535404], [7.118247, 8.172186, 16.798798], [8.701648, 5.849828, 17.135174], [7.097933, 3.702912, 18.119657], [8.691647, 8.640525, 18.883308], [7.109451, 6.512523, 19.428579], [8.684458, 4.400665, 20.130149], [7.105807, 6.022608, 0.430892], [8.69435, 3.918381, 1.129062], [7.107818, 1.787979, 1.673159], [8.684701, 6.706489, 2.487358], [7.111993, 4.59464, 3.431303], [8.70437, 2.234748, 3.739542], [5.570414, 6.806483, 5.016946], [8.714875, 8.383346, 14.749843], [7.128951, 6.20629, 14.255345], [8.715128, 4.127047, 13.484515], [7.131726, 9.081808, 12.714175], [8.71428, 6.930056, 12.063689], [7.130156, 4.819005, 11.362071], [8.717321, 2.713096, 10.612484], [7.131065, 7.658282, 9.962526], [8.712587, 5.537999, 9.220366], [7.129769, 3.430867, 8.504353], [8.715782, 1.283596, 7.846179], [7.134748, 6.241586, 7.120568], [8.712828, 4.168812, 6.299491], [7.129604, 2.006215, 5.79365]]}, "relaxed_by_dft_angstrom": {"symbols": ["W", "W", "W", "W", "W", "W", "W", "W", "W", "W", "W", "W", "W", "W", "W", "W", "W", "W", "W", "W", "W", "W", "W", "W", "W", "W", "W", "W", "Ge", "W", "W", "W", "W", "W", "W", "W", "W", "W", "W", "W", "W", "W", "W", "W", "W", "W", "W", "W", "W", "W", "W", "W", "W", "W", "W", "W", "W", "W", "W", "W", "W", "W", "W", "W", "W", "W", "W", "W", "W", "W", "W", "W", "W", "W", "W", "W", "W", "W", "W", "W", "W", "W", "W", "W"], "cell": [[9.5064, 0.0, 0.0], [0.0, 7.085652, 0.0], [0.0, 3.306638, 20.520443]], "positions": [[4.071343, 3.589474, 15.521849], [0.728416, 8.158313, 16.823516], [2.293868, 5.854534, 17.146628], [0.657803, 3.743572, 18.10454], [2.261126, 8.662634, 18.886719], [0.67314, 6.533285, 19.443622], [2.244207, 4.429206, 20.140714], [0.652492, 6.035976, 0.433335], [2.261394, 3.940763, 1.136022], [0.670374, 1.801186, 1.678813], [2.169126, 6.720995, 2.494816], [0.712132, 4.590165, 3.441082], [2.340942, 2.246651, 3.738599], [8.91505, 6.79942, 4.995946], [2.421655, 8.343436, 14.748553], [0.814372, 6.174523, 14.308539], [2.448229, 4.109919, 13.416547], [0.853214, 9.070877, 12.721615], [2.426821, 6.916919, 12.057411], [0.843555, 4.817889, 11.351239], [2.434377, 2.694618, 10.60481], [0.853607, 7.644402, 9.954493], [2.431056, 5.526932, 9.209812], [0.849723, 3.42359, 8.502133], [2.445242, 1.274314, 7.843843], [0.882804, 6.235357, 7.119751], [2.422622, 4.163817, 6.297684], [0.843635, 1.994456, 5.798241], [7.160908, 3.478297, 15.501193], [3.926018, 8.20397, 16.82553], [5.436334, 5.898754, 17.154862], [3.758435, 3.742162, 18.051549], [5.443728, 8.689382, 18.880681], [3.853012, 6.533506, 19.423347], [5.421629, 4.434534, 20.111353], [3.822053, 6.045401, 0.422316], [5.429402, 3.94491, 1.128128], [3.841979, 1.804418, 1.668864], [5.338151, 6.728321, 2.488863], [3.881733, 4.598105, 3.42892], [5.509435, 2.252156, 3.739643], [2.561906, 6.800719, 5.001992], [5.560283, 8.3514, 14.737466], [3.99483, 6.187404, 14.283208], [5.61183, 4.107369, 13.410852], [4.011925, 9.06127, 12.697629], [5.60228, 6.907121, 12.059992], [4.014987, 4.816723, 11.339113], [5.607331, 2.690933, 10.60047], [4.022117, 7.640383, 9.944238], [5.606782, 5.526059, 9.212288], [4.020081, 3.423161, 8.496911], [5.616304, 1.271202, 7.841775], [4.052839, 6.231659, 7.109779], [5.59352, 4.165726, 6.298766], [4.013704, 1.9924, 5.79515], [1.122949, 3.548766, 15.600777], [7.089295, 8.128374, 16.811225], [8.635493, 5.876698, 17.134141], [6.998823, 3.728452, 18.079019], [8.603891, 8.678047, 18.877707], [7.017994, 6.53797, 19.43527], [8.570017, 4.429008, 20.120413], [6.989913, 6.04955, 0.435151], [8.596016, 3.940157, 1.129297], [7.01045, 1.806303, 1.671747], [8.508948, 6.724585, 2.49227], [7.048744, 4.600985, 3.444699], [8.67365, 2.25766, 3.743006], [5.73684, 6.804975, 4.99915], [8.750269, 8.393298, 14.758579], [7.167016, 6.178535, 14.277534], [8.782938, 4.107076, 13.512861], [7.181876, 9.065161, 12.72104], [8.765279, 6.905797, 12.084507], [7.191242, 4.808505, 11.355154], [8.777447, 2.69552, 10.620021], [7.193495, 7.641571, 9.960255], [8.773019, 5.528264, 9.221056], [7.190989, 3.421759, 8.501843], [8.784228, 1.274698, 7.846617], [7.222926, 6.232429, 7.110742], [8.763938, 4.168875, 6.297918], [7.181956, 1.993803, 5.797026]]}}, {"cell": "Σ5(210) tilt boundary with one Ge", "site": "in place of one W, 0.0 Å from site 4, 12 neighbours at 2.56–3.30 Å and the next at 4.00", "energy_from_the_grain_eV": -1.595, "k_mesh": [4, 5, 2], "energy_eV": -867254.429273332, "stress_GPa": [[3.7861, -0.1372, -0.5943], [-0.1372, 4.8668, 0.6842], [-0.5943, 0.6842, -0.7568]], "total_site_moment_bohr_magnetons": 0.0, "start_made_by": "relaxation in the learned potential PET-OMat", "start_angstrom": {"symbols": ["W", "W", "W", "Ge", "W", "W", "W", "W", "W", "W", "W", "W", "W", "W", "W", "W", "W", "W", "W", "W", "W", "W", "W", "W", "W", "W", "W", "W", "W", "W", "W", "W", "W", "W", "W", "W", "W", "W", "W", "W", "W", "W", "W", "W", "W", "W", "W", "W", "W", "W", "W", "W", "W", "W", "W", "W", "W", "W", "W", "W", "W", "W", "W", "W", "W", "W", "W", "W", "W", "W", "W", "W", "W", "W", "W", "W", "W", "W", "W", "W", "W", "W", "W", "W"], "cell": [[9.5064, 0.0, 0.0], [0.0, 7.085652, 0.0], [0.0, 3.306638, 20.520443]], "positions": [[4.000296, 3.593533, 15.571196], [0.780646, 8.032853, 16.861848], [2.386815, 5.709146, 16.539363], [0.760332, 3.680916, 18.076246], [2.355073, 8.550295, 18.920283], [0.77185, 6.412506, 19.445559], [2.342195, 4.309482, 20.135907], [0.768206, 5.927193, 0.456117], [2.355223, 3.833865, 1.143827], [0.770217, 1.702333, 1.681902], [2.350552, 6.639565, 2.506748], [0.774392, 4.546537, 3.431883], [2.362633, 2.188096, 3.747726], [8.738257, 6.803445, 5.027497], [2.374251, 8.463527, 14.795267], [0.79135, 6.317098, 14.230503], [2.377338, 4.225844, 13.497799], [0.794125, 9.175878, 12.735792], [2.378415, 7.029211, 12.062932], [0.792555, 4.90942, 11.369736], [2.377311, 2.791461, 10.628232], [0.793464, 7.732276, 9.958165], [2.376633, 5.60244, 9.228426], [0.792168, 3.491856, 8.511416], [2.378438, 1.337662, 7.858425], [0.797147, 6.287316, 7.131126], [2.375768, 4.201082, 6.29761], [0.792003, 2.036544, 5.81096], [7.129673, 3.593533, 15.571196], [3.934523, 8.100994, 16.839724], [5.527592, 5.733861, 17.213439], [3.95365, 3.61631, 18.120739], [5.523417, 8.546293, 18.901486], [3.923315, 6.407644, 19.421112], [5.521406, 4.313412, 20.157036], [3.93714, 5.931778, 0.447699], [5.52505, 3.839529, 1.137389], [3.939515, 1.714223, 1.679748], [5.513532, 6.639146, 2.500112], [3.943361, 4.542645, 3.456334], [5.533846, 2.191352, 3.752256], [2.391711, 6.803445, 5.027497], [5.545203, 8.447826, 14.79385], [3.960408, 6.301681, 14.253365], [5.550347, 4.224482, 13.468276], [3.960726, 9.173575, 12.733198], [5.545368, 7.028612, 12.060167], [3.960724, 4.908941, 11.361162], [5.546664, 2.790403, 10.624039], [3.963141, 7.731885, 9.960025], [5.545755, 5.600751, 9.22763], [3.9605, 3.490527, 8.509013], [5.547325, 1.33661, 7.856823], [3.965522, 6.287067, 7.126918], [5.54455, 4.200888, 6.2966], [3.960491, 2.034265, 5.808671], [0.811784, 3.560016, 15.541891], [7.133169, 8.100994, 16.839724], [8.668369, 5.709146, 16.539363], [7.073414, 3.61631, 18.120739], [8.691761, 8.550295, 18.920283], [7.126785, 6.407644, 19.421112], [8.700617, 4.309482, 20.135907], [7.105672, 5.931778, 0.447699], [8.694877, 3.833865, 1.143827], [7.107319, 1.714223, 1.679748], [8.676512, 6.639565, 2.506748], [7.111823, 4.542645, 3.456334], [8.705059, 2.188096, 3.747726], [5.564984, 6.805192, 5.024575], [8.716156, 8.463527, 14.795267], [7.128692, 6.301681, 14.253365], [8.723356, 4.225844, 13.497799], [7.133925, 9.173575, 12.733198], [8.712321, 7.029211, 12.062932], [7.130786, 4.908941, 11.361162], [8.716017, 2.791461, 10.628232], [7.130187, 7.731885, 9.960025], [8.714877, 5.60244, 9.228426], [7.130236, 3.490527, 8.509013], [8.716212, 1.337662, 7.858425], [7.135173, 6.287067, 7.126918], [8.713332, 4.201082, 6.29761], [7.129915, 2.034265, 5.808671]]}, "relaxed_by_dft_angstrom": {"symbols": ["W", "W", "W", "Ge", "W", "W", "W", "W", "W", "W", "W", "W", "W", "W", "W", "W", "W", "W", "W", "W", "W", "W", "W", "W", "W", "W", "W", "W", "W", "W", "W", "W", "W", "W", "W", "W", "W", "W", "W", "W", "W", "W", "W", "W", "W", "W", "W", "W", "W", "W", "W", "W", "W", "W", "W", "W", "W", "W", "W", "W", "W", "W", "W", "W", "W", "W", "W", "W", "W", "W", "W", "W", "W", "W", "W", "W", "W", "W", "W", "W", "W", "W", "W", "W"], "cell": [[9.5064, 0.0, 0.0], [0.0, 7.085652, 0.0], [0.0, 3.306638, 20.520443]], "positions": [[4.106522, 3.587467, 15.58254], [0.764041, 7.871848, 16.885005], [2.42119, 5.668178, 16.426749], [0.727135, 3.68457, 18.098359], [2.284052, 8.543956, 18.926399], [0.69086, 6.407293, 19.498968], [2.261164, 4.313315, 20.17215], [0.671372, 5.933944, 0.45137], [2.27071, 3.825338, 1.157533], [0.681859, 1.686082, 1.707871], [2.200072, 6.633694, 2.510255], [0.71901, 4.529561, 3.42723], [2.334127, 2.192165, 3.759229], [8.913394, 6.815894, 5.001951], [2.388769, 8.503319, 14.79469], [0.817877, 6.329751, 14.225432], [2.408731, 4.229008, 13.490789], [0.831649, 9.172887, 12.730236], [2.419046, 7.033515, 12.066527], [0.838296, 4.91732, 11.364472], [2.424804, 2.797772, 10.626626], [0.8439, 7.739853, 9.955052], [2.424794, 5.611817, 9.224452], [0.841918, 3.503024, 8.510586], [2.436185, 1.348416, 7.858985], [0.879256, 6.29965, 7.132322], [2.416675, 4.216724, 6.29541], [0.834511, 2.049791, 5.816975], [7.161031, 3.586973, 15.536769], [3.899333, 8.111322, 16.854588], [5.480198, 5.734478, 17.225659], [3.830273, 3.615282, 18.144338], [5.440719, 8.546558, 18.913073], [3.852644, 6.412826, 19.44079], [5.427171, 4.312084, 20.164199], [3.843011, 5.925037, 0.464937], [5.445071, 3.835662, 1.146715], [3.860079, 1.705686, 1.702361], [5.366447, 6.633496, 2.515588], [3.890944, 4.517404, 3.466807], [5.510396, 2.202429, 3.760416], [2.559385, 6.805379, 5.011641], [5.571095, 8.470104, 14.801446], [3.982567, 6.32717, 14.256351], [5.588324, 4.232493, 13.451705], [4.000205, 9.176762, 12.736213], [5.586823, 7.031289, 12.063366], [4.006563, 4.919127, 11.35949], [5.593931, 2.796453, 10.624597], [4.014062, 7.7404, 9.960717], [5.594, 5.608478, 9.222625], [4.010691, 3.502646, 8.506426], [5.606441, 1.347156, 7.858517], [4.047747, 6.301946, 7.133099], [5.583915, 4.21581, 6.2924], [4.006153, 2.040791, 5.812846], [0.840876, 3.522441, 15.545771], [7.114135, 8.062423, 16.858083], [8.657498, 5.66606, 16.459065], [6.930913, 3.582001, 18.098143], [8.627937, 8.546602, 18.904699], [7.048439, 6.393553, 19.419403], [8.603495, 4.308094, 20.112899], [7.009401, 5.925433, 0.443561], [8.61246, 3.824548, 1.140075], [7.024094, 1.699295, 1.685797], [8.529711, 6.632952, 2.498603], [7.057025, 4.522749, 3.443145], [8.669462, 2.203362, 3.753518], [5.733833, 6.807442, 5.013659], [8.749798, 8.499053, 14.809715], [7.163013, 6.326383, 14.250566], [8.767843, 4.231318, 13.483042], [7.171924, 9.171139, 12.730515], [8.758571, 7.034685, 12.065947], [7.174461, 4.918412, 11.358902], [8.763719, 2.79834, 10.625511], [7.180211, 7.73799, 9.958171], [8.763831, 5.613201, 9.223483], [7.179741, 3.503168, 8.506408], [8.775349, 1.349019, 7.859642], [7.219246, 6.302519, 7.130021], [8.752021, 4.222511, 6.297812], [7.175293, 2.045388, 5.812717]]}}, {"cell": "Σ5(210) tilt boundary with one Ge", "site": "in place of one W, 0.2 Å from site 2, 12 neighbours at 2.55–3.25 Å and the next at 4.22", "energy_from_the_grain_eV": -1.543, "k_mesh": [4, 5, 2], "energy_eV": -867254.3573640747, "stress_GPa": [[3.7629, 0.0323, -0.2183], [0.0323, 5.5516, 0.2762], [-0.2183, 0.2762, 0.9899]], "total_site_moment_bohr_magnetons": 0.0, "start_made_by": "relaxation in the learned potential PET-OMat", "start_angstrom": {"symbols": ["W", "W", "W", "W", "W", "W", "W", "W", "W", "W", "W", "W", "W", "W", "W", "W", "W", "W", "W", "W", "W", "W", "W", "W", "W", "W", "W", "W", "W", "W", "W", "W", "W", "W", "W", "W", "W", "W", "W", "W", "W", "W", "W", "W", "W", "W", "W", "W", "W", "W", "W", "W", "W", "W", "W", "W", "W", "W", "W", "W", "W", "W", "W", "W", "W", "W", "W", "W", "Ge", "W", "W", "W", "W", "W", "W", "W", "W", "W", "W", "W", "W", "W", "W", "W"], "cell": [[9.5064, 0.0, 0.0], [0.0, 7.085652, 0.0], [0.0, 3.306638, 20.520443]], "positions": [[4.012793, 3.584799, 15.542111], [0.772308, 8.178931, 16.828759], [2.341096, 5.813845, 17.135283], [0.717823, 3.709768, 18.083272], [2.332607, 8.63209, 18.897433], [0.747657, 6.499138, 19.443927], [2.322725, 4.399383, 20.143718], [0.737031, 6.021542, 0.447963], [2.326282, 3.925819, 1.143565], [0.752984, 1.797157, 1.693785], [2.30838, 6.731021, 2.484225], [0.785135, 4.640965, 3.512903], [2.415781, 2.275101, 3.740635], [8.769574, 6.844901, 5.040096], [2.385277, 8.367617, 14.766], [0.800507, 6.207432, 14.266997], [2.397755, 4.12729, 13.442881], [0.807023, 9.080675, 12.712008], [2.389255, 6.931034, 12.054545], [0.805017, 4.821515, 11.339869], [2.391422, 2.697738, 10.601632], [0.804829, 7.644134, 9.936524], [2.391333, 5.525519, 9.202545], [0.807851, 3.413163, 8.492248], [2.388327, 1.264615, 7.82987], [0.810421, 6.22068, 7.091195], [2.37735, 4.147723, 6.292899], [0.803138, 2.004013, 5.768742], [7.177933, 3.586308, 15.551463], [3.944156, 8.176059, 16.826492], [5.513085, 5.813493, 17.134736], [3.893093, 3.710384, 18.063292], [5.506408, 8.632601, 18.896721], [3.918036, 6.497757, 19.431018], [5.49973, 4.400069, 20.142002], [3.910501, 6.02098, 0.429278], [5.510198, 3.926771, 1.140652], [3.918121, 1.795539, 1.663137], [5.479459, 6.732519, 2.47847], [3.93022, 4.643485, 3.422309], [5.472627, 2.276299, 3.737098], [2.399416, 6.819042, 5.00747], [5.556213, 8.36775, 14.765987], [3.970229, 6.207573, 14.26566], [5.568829, 4.12751, 13.442618], [3.976445, 9.080602, 12.713013], [5.558981, 6.93105, 12.054436], [3.974655, 4.820122, 11.339387], [5.560597, 2.697542, 10.601029], [3.976158, 7.639922, 9.94388], [5.559388, 5.525454, 9.201692], [3.974932, 3.411628, 8.494464], [5.566336, 1.263699, 7.828181], [3.983523, 6.212486, 7.085574], [5.56804, 4.145592, 6.291984], [3.971116, 1.978991, 5.795818], [0.848511, 3.586134, 15.552888], [7.116033, 8.180092, 16.828671], [8.680543, 5.815044, 17.140522], [7.071329, 3.710144, 18.081755], [8.672986, 8.622846, 18.917821], [7.089851, 6.499511, 19.441848], [8.664889, 4.412607, 20.161977], [7.084934, 6.021595, 0.445496], [8.672436, 3.928683, 1.20544], [7.081007, 1.800213, 1.688552], [8.64032, 6.739167, 2.493278], [7.078707, 4.643255, 3.506933], [8.697003, 2.351239, 3.727843], [5.614294, 6.819266, 5.00185], [8.724042, 8.370069, 14.765822], [7.140243, 6.207645, 14.267037], [8.736712, 4.128028, 13.447405], [7.145689, 9.080572, 12.711788], [8.727189, 6.930367, 12.052184], [7.144002, 4.821497, 11.339514], [8.72897, 2.69972, 10.600743], [7.146621, 7.64368, 9.935638], [8.727784, 5.522244, 9.191359], [7.141214, 3.412486, 8.491226], [8.729708, 1.282603, 7.816642], [7.155392, 6.220685, 7.08739], [8.72412, 4.153903, 6.2663], [7.140857, 1.999364, 5.763311]]}, "relaxed_by_dft_angstrom": {"symbols": ["W", "W", "W", "W", "W", "W", "W", "W", "W", "W", "W", "W", "W", "W", "W", "W", "W", "W", "W", "W", "W", "W", "W", "W", "W", "W", "W", "W", "W", "W", "W", "W", "W", "W", "W", "W", "W", "W", "W", "W", "W", "W", "W", "W", "W", "W", "W", "W", "W", "W", "W", "W", "W", "W", "W", "W", "W", "W", "W", "W", "W", "W", "W", "W", "W", "W", "W", "W", "Ge", "W", "W", "W", "W", "W", "W", "W", "W", "W", "W", "W", "W", "W", "W", "W"], "cell": [[9.5064, 0.0, 0.0], [0.0, 7.085652, 0.0], [0.0, 3.306638, 20.520443]], "positions": [[4.147826, 3.58591, 15.561719], [0.731915, 8.172155, 16.826832], [2.271096, 5.847156, 17.144034], [0.566316, 3.727411, 18.088037], [2.226403, 8.656394, 18.896741], [0.64514, 6.528213, 19.467238], [2.204123, 4.427495, 20.143605], [0.611898, 6.047296, 0.468094], [2.228774, 3.946264, 1.156237], [0.645591, 1.81792, 1.717539], [2.150957, 6.744921, 2.493999], [0.744073, 4.669645, 3.61236], [2.396018, 2.256698, 3.738309], [8.914628, 6.864489, 5.021088], [2.422444, 8.36384, 14.758538], [0.838813, 6.186937, 14.268904], [2.474149, 4.110049, 13.432129], [0.86963, 9.065925, 12.707313], [2.447846, 6.913652, 12.052722], [0.865282, 4.805046, 11.335107], [2.456053, 2.679724, 10.595583], [0.870988, 7.625078, 9.929299], [2.453736, 5.50693, 9.197569], [0.870942, 3.398277, 8.482502], [2.457003, 1.244838, 7.823832], [0.886811, 6.190362, 7.070277], [2.441214, 4.124567, 6.286313], [0.856566, 1.970735, 5.772908], [7.322918, 3.591723, 15.57054], [3.90443, 8.169334, 16.826585], [5.444875, 5.836727, 17.139264], [3.735637, 3.72813, 18.061641], [5.403857, 8.661131, 18.891311], [3.812926, 6.522867, 19.440118], [5.378146, 4.426222, 20.135661], [3.785885, 6.04392, 0.429584], [5.400418, 3.954849, 1.138028], [3.820259, 1.81291, 1.664241], [5.309667, 6.756661, 2.484262], [3.874339, 4.638492, 3.43137], [5.460946, 2.263498, 3.72178], [2.594027, 6.789804, 4.99112], [5.594656, 8.363369, 14.759553], [4.007587, 6.193011, 14.262787], [5.644553, 4.113238, 13.436008], [4.038602, 9.067917, 12.707891], [5.617065, 6.914318, 12.051748], [4.035874, 4.804982, 11.335911], [5.627041, 2.681481, 10.597171], [4.043216, 7.624634, 9.940684], [5.625286, 5.506374, 9.197476], [4.040023, 3.394771, 8.48915], [5.634532, 1.246894, 7.827279], [4.067615, 6.190399, 7.097427], [5.62202, 4.116339, 6.287623], [4.028599, 1.947052, 5.792009], [0.998184, 3.59363, 15.575864], [7.083713, 8.184802, 16.825919], [8.612127, 5.848533, 17.151285], [6.914804, 3.728533, 18.083334], [8.572328, 8.64877, 18.921051], [6.986652, 6.529322, 19.446961], [8.55372, 4.437648, 20.154083], [6.962854, 6.042932, 0.45291], [8.571511, 3.9662, 1.221591], [6.980341, 1.828918, 1.66899], [8.456565, 6.779949, 2.504237], [7.026273, 4.681037, 3.524982], [8.658534, 2.460378, 3.712133], [5.731347, 6.785439, 4.990331], [8.762881, 8.366351, 14.758246], [7.180074, 6.188857, 14.26847], [8.81438, 4.109747, 13.436737], [7.207542, 9.06713, 12.708593], [8.785686, 6.913329, 12.047868], [7.205657, 4.805553, 11.33506], [8.793645, 2.684688, 10.595407], [7.212111, 7.626369, 9.930939], [8.791783, 5.502857, 9.182655], [7.209857, 3.395924, 8.476873], [8.794215, 1.266246, 7.8171], [7.245516, 6.198234, 7.071598], [8.781143, 4.114649, 6.245702], [7.200818, 1.956498, 5.748753]]}}], "run_times": ["r²SCAN equation of state in the DFT code (1 atoms): 12 s on 16 vCPUs (Intel Xeon).", "vibrations with the learned potential PET-OMat (128 atoms): 84 s on 16 vCPUs (AMD EPYC).", "search for sites, and vibrations, with the learned potential PET-OMat, 4 runs (84 to 128 atoms): 91 to 186 s each on 16 vCPUs (AMD EPYC, Intel Xeon).", "r²SCAN relaxation, 11 runs (84 to 128 atoms): 60 to 1,614 s each on 16 vCPUs (AMD EPYC, Intel Xeon).", "search for the boundary's structure with the learned potential PET-OMat, 3 runs (84 to 108 atoms): 39 to 58 s each on 16 vCPUs (AMD EPYC, Intel Xeon).", "r²SCAN relaxation, 3 runs (96 to 97 atoms): 114 to 238 s each on 60 vCPUs (AMD EPYC)."]}